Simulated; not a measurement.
{"material": "Cl in Au at 400 K", "family": "solutes at the grain boundaries of liners, plugs and other chip metals", "design": {"metal": "Au", "solute": "Cl", "kelvin": 400}, "subject": "A solute's segregation to high-angle grain boundaries of a metal", "method": "The DFT code: r²SCAN with PAW at 420 eV and Gaussian smearing of 0.2 eV, extrapolated to none, with spin where the host is Co, and a starting spin on solutes that may keep one. One solute lies in a crystal of 96 to 128 atoms, or at one of three high-angle boundaries in a periodic bicrystal of 80 to 112. The learned potential PET-OMat (or PET-MAD, for Ti, and for O and F in Co, Mo and W) picks up to four sites at each, and DFT relaxes them. The boundaries' widths, the harmonic vibrations and the thermal expansion come from such a potential. White and Coghlan's isotherm combines the sites. Each energy is corrected, from DFT's stress, for the strain that the cell would release if the grain could swell or the boundary widen. The boundary's stiffness is the potential's.", "check_against_measurements": {"summary": "No usable free energy of one solute was found measured in any of these metals, so the checks are on others. On fourteen pairs in Cu, Ni, Al, Pt and Nb, the change between two solutes was 0.28 eV off, against 0.46 for predicting no change, and on ten in Fe it was 0.55 against 0.35, mostly since P and S were 1.1 and 0.7 eV too strong, with nearly every large change in the right direction. The measured values were about 0.6 of ours, so the error grows with the strength. Four pairs in hcp metals were checked, which is too few for a verdict. Ca and Y in Mg (−0.37 and −0.25 eV) were near the −0.32 and −0.27 that we derived from single boundaries' profiles (Mouhib 2024, whose own value from the peak is about −0.16, and Robson 2016). Co and Cr in Zr were too strong by 1.2 and 0.5 eV, against tracer diffusion's −0.07 and 0 (Corvalán Moya 2007), and the cause is unchecked. In an as-grown Ru film, which needn't be at equilibrium, one impurity that segregates in our calculation wasn't enriched at the boundaries (Wang and co-workers). Nothing checks the deepest site or the added volume, and the clean boundaries' energies, which the reports print, failed a check against hot metals, by threefold in W and Mo.", "properties": {"free energy of segregation to the boundaries": {"bar": "unchecked", "least_change_taken_as_resolved": "0.7 eV"}}, "failed": {"a clean boundary's energy": "an error in a change of 0.60 in the logarithm, against a bar of 0.30 and 0.50 for predicting no change"}}, "limits": "Three ordered boundaries stand for a polycrystal's. The sites fill independently, so solutes neither attract nor repel one another, beyond their own images 5 to 10 Å away. Whether the solute would dissolve or precipitate isn't tested. A site is set aside if the boundary rebuilds around it and stays so without the solute. In the small cell one grain can slide about 1 Å towards a solute. Such sites are kept, and their number is rough. A solute with no preference comes out near −0.05 eV, since the sites that are counted can make several monolayers. The boundaries in Ti, hcp Co and Au include twins or other boundaries of low energy, since some that are more general rebuild in the potential. r²SCAN in the DFT code gives hcp Co a fault of −75 mJ/m², against a measured 27 (Korner 1983), and magnetises Pd, which is held nonmagnetic here. The causes are unchecked. A solute with spin starts from one state in each cell, and no lower one is sought. In test cells of non-magnetic metals, of which only Cu's had a grain boundary, other starts lowered none by more than 0.13 eV, except Co in Au (0.7 eV). At the twist boundaries of Ti and hcp Co, the k-mesh lacks some of the cell's symmetry along its long axis, which the DFT code may warn of. The effect wasn't measured.", "values": [{"property": "volume that one dissolved atom adds", "value": 5.056, "unit": "Å³"}, {"property": "free energy of segregation to the boundaries", "value": -0.531, "unit": "eV"}, {"property": "segregation energy at the deepest site that was calculated", "value": -0.638, "unit": "eV"}], "free_energy_of_segregation_eV_by_kelvin": {"400": -0.531, "500": -0.518, "600": -0.514, "700": -0.518, "800": -0.527, "900": -0.538}, "report": "Au is fcc here, with a = 4.124 Å and a bulk modulus of 153 GPa.\nIn the grain, Cl (in place of one Au, 12 neighbours at 2.97 Å and the next at 4.10) changes the volume by +5.06 Å³, or +29% of one Au atom's. The learned potential PET-OMat relaxed that cell, and r²SCAN's forces on it were too small to ask for a further step.\nThe energy to move one Cl from the grain to each site, without vibrations, so that a negative one attracts it. The learned potential PET-OMat picked and first relaxed these sites, and r²SCAN in the DFT code relaxed them further wherever its forces asked for that. A site's number names a place in that clean boundary, and is the same for every solute in this metal. Its count can take in other sites that are nearly alike.\n  Σ9(221) tilt, clean 0.28 J/m² at 0 K:\n    -0.60 eV, counted as 7.8 sites/nm² (in place of one Au, 0.7 Å from site 3, with like sites only 2.92 Å apart, 13 neighbours at 2.55–3.49 Å and the next at 3.78)\n    -0.49 eV, counted as 7.8 sites/nm² (in place of one Au, 0.8 Å from site 6, with like sites only 2.92 Å apart, 6 neighbours at 2.67–3.05 Å and the next at 3.40)\n    -0.37 eV, counted as 7.8 sites/nm² (in place of one Au, 0.9 Å from site 4, with like sites only 2.92 Å apart, 7 neighbours at 2.70–3.07 Å and the next at 3.34)\n    -0.14 eV, counted as 7.8 sites/nm² (interstitial, with like sites only 2.91 Å apart, 3 neighbours at 2.54–2.62 Å and the next at 2.89)\n    Sites set aside, since the metal stayed rebuilt in the potential once the solute was gone: 2.\n  Σ11(113) tilt, clean 0.12 J/m² at 0 K:\n    -0.37 eV, counted as 7.1 sites/nm² (in place of one Au, 0.6 Å from site 1, with like sites only 2.75 Å apart, 11 neighbours at 2.52–3.30 Å and the next at 3.72)\n    -0.23 eV, counted as 7.1 sites/nm² (in place of one Au, 0.5 Å from site 3, with like sites only 2.92 Å apart, 12 neighbours at 2.69–3.35 Å and the next at 3.82)\n    -0.03 eV, counted as 7.1 sites/nm² (in place of one Au, 0.1 Å from site 4, with like sites only 2.86 Å apart, 12 neighbours at 2.88–3.08 Å and the next at 4.03)\n  Σ5(100) twist, clean 0.32 J/m² at 0 K:\n    -0.64 eV, counted as 9.4 sites/nm² (in place of one Au, 0.7 Å from site 1, with like sites only 2.70 Å apart, 4 neighbours at 2.48–3.05 Å and the next at 3.24)\n    -0.48 eV, counted as 4.7 sites/nm² (in place of one Au, 0.3 Å from site 2, 12 neighbours at 2.87–3.34 Å and the next at 3.89)\n    -0.41 eV, counted as 18.8 sites/nm² (in place of one Au, 1.1 Å from site 3, 3 neighbours at 2.60–2.68 Å and the next at 2.89)\n    Sites set aside, since the metal stayed rebuilt in the potential once the solute was gone: 7.\nTo the three boundaries together, at 400 K and a quarter of a monolayer, the free energy of segregation is -0.53 eV. It would be -0.57 without the vibrations and thermal expansion, which are the learned potential's, on the structures that it relaxed.\nThe isotherm gives every solute a lone atom's energy, even on neighbouring sites. If only every second one could fill where like sites are marked as close, and no site but those listed, the free energy would be -0.48 eV.", "cells": [{"cell": "clean grain", "dft_version": "0.2.0", "k_mesh": [6, 6, 6], "energy_eV": -1421658.4147126144, "stress_GPa": [[-0.0061, 0.0, 0.0], [0.0, -0.0061, 0.0], [0.0, 0.0, -0.0061]], "total_site_moment_bohr_magnetons": 0.0, "start_made_by": "the ideal lattice", "start_angstrom": {"symbols": ["Au", "Au", "Au", "Au", "Au", "Au", "Au", "Au", "Au", "Au", "Au", "Au", "Au", "Au", "Au", "Au", "Au", "Au", "Au", "Au", "Au", "Au", "Au", "Au", "Au", "Au", "Au", "Au", "Au", "Au", "Au", "Au", "Au", "Au", "Au", "Au", "Au", "Au", "Au", "Au", "Au", "Au", "Au", "Au", "Au", "Au", "Au", "Au", "Au", "Au", "Au", "Au", "Au", "Au", "Au", "Au", "Au", "Au", "Au", "Au", "Au", "Au", "Au", "Au", "Au", "Au", "Au", "Au", "Au", "Au", "Au", "Au", "Au", "Au", "Au", "Au", "Au", "Au", "Au", "Au", "Au", "Au", "Au", "Au", "Au", "Au", "Au", "Au", "Au", "Au", "Au", "Au", "Au", "Au", "Au", "Au", "Au", "Au", "Au", "Au", "Au", "Au", "Au", "Au", "Au", "Au", "Au", "Au"], "cell": [[12.3729, 0.0, 0.0], [0.0, 12.3729, 0.0], [0.0, 0.0, 12.3729]], "positions": [[0.0, 0.0, 0.0], [0.0, 2.06215, 2.06215], [2.06215, 0.0, 2.06215], [2.06215, 2.06215, 0.0], [0.0, 0.0, 4.1243], [0.0, 2.06215, 6.18645], [2.06215, 0.0, 6.18645], [2.06215, 2.06215, 4.1243], [0.0, 0.0, 8.2486], [0.0, 2.06215, 10.31075], [2.06215, 0.0, 10.31075], [2.06215, 2.06215, 8.2486], [0.0, 4.1243, 0.0], [0.0, 6.18645, 2.06215], [2.06215, 4.1243, 2.06215], [2.06215, 6.18645, 0.0], [0.0, 4.1243, 4.1243], [0.0, 6.18645, 6.18645], [2.06215, 4.1243, 6.18645], [2.06215, 6.18645, 4.1243], [0.0, 4.1243, 8.2486], [0.0, 6.18645, 10.31075], [2.06215, 4.1243, 10.31075], [2.06215, 6.18645, 8.2486], [0.0, 8.2486, 0.0], [0.0, 10.31075, 2.06215], [2.06215, 8.2486, 2.06215], [2.06215, 10.31075, 0.0], [0.0, 8.2486, 4.1243], [0.0, 10.31075, 6.18645], [2.06215, 8.2486, 6.18645], [2.06215, 10.31075, 4.1243], [0.0, 8.2486, 8.2486], [0.0, 10.31075, 10.31075], [2.06215, 8.2486, 10.31075], [2.06215, 10.31075, 8.2486], [4.1243, 0.0, 0.0], [4.1243, 2.06215, 2.06215], [6.18645, 0.0, 2.06215], [6.18645, 2.06215, 0.0], [4.1243, 0.0, 4.1243], [4.1243, 2.06215, 6.18645], [6.18645, 0.0, 6.18645], [6.18645, 2.06215, 4.1243], [4.1243, 0.0, 8.2486], [4.1243, 2.06215, 10.31075], [6.18645, 0.0, 10.31075], [6.18645, 2.06215, 8.2486], [4.1243, 4.1243, 0.0], [4.1243, 6.18645, 2.06215], [6.18645, 4.1243, 2.06215], [6.18645, 6.18645, 0.0], [4.1243, 4.1243, 4.1243], [4.1243, 6.18645, 6.18645], [6.18645, 4.1243, 6.18645], [6.18645, 6.18645, 4.1243], [4.1243, 4.1243, 8.2486], [4.1243, 6.18645, 10.31075], [6.18645, 4.1243, 10.31075], [6.18645, 6.18645, 8.2486], [4.1243, 8.2486, 0.0], [4.1243, 10.31075, 2.06215], [6.18645, 8.2486, 2.06215], [6.18645, 10.31075, 0.0], [4.1243, 8.2486, 4.1243], [4.1243, 10.31075, 6.18645], [6.18645, 8.2486, 6.18645], [6.18645, 10.31075, 4.1243], [4.1243, 8.2486, 8.2486], [4.1243, 10.31075, 10.31075], [6.18645, 8.2486, 10.31075], [6.18645, 10.31075, 8.2486], [8.2486, 0.0, 0.0], [8.2486, 2.06215, 2.06215], [10.31075, 0.0, 2.06215], [10.31075, 2.06215, 0.0], [8.2486, 0.0, 4.1243], [8.2486, 2.06215, 6.18645], [10.31075, 0.0, 6.18645], [10.31075, 2.06215, 4.1243], [8.2486, 0.0, 8.2486], [8.2486, 2.06215, 10.31075], [10.31075, 0.0, 10.31075], [10.31075, 2.06215, 8.2486], [8.2486, 4.1243, 0.0], [8.2486, 6.18645, 2.06215], [10.31075, 4.1243, 2.06215], [10.31075, 6.18645, 0.0], [8.2486, 4.1243, 4.1243], [8.2486, 6.18645, 6.18645], [10.31075, 4.1243, 6.18645], [10.31075, 6.18645, 4.1243], [8.2486, 4.1243, 8.2486], [8.2486, 6.18645, 10.31075], [10.31075, 4.1243, 10.31075], [10.31075, 6.18645, 8.2486], [8.2486, 8.2486, 0.0], [8.2486, 10.31075, 2.06215], [10.31075, 8.2486, 2.06215], [10.31075, 10.31075, 0.0], [8.2486, 8.2486, 4.1243], [8.2486, 10.31075, 6.18645], [10.31075, 8.2486, 6.18645], [10.31075, 10.31075, 4.1243], [8.2486, 8.2486, 8.2486], [8.2486, 10.31075, 10.31075], [10.31075, 8.2486, 10.31075], [10.31075, 10.31075, 8.2486]]}, "relaxed_by_dft_angstrom": {"symbols": ["Au", "Au", "Au", "Au", "Au", "Au", "Au", "Au", "Au", "Au", "Au", "Au", "Au", "Au", "Au", "Au", "Au", "Au", "Au", "Au", "Au", "Au", "Au", "Au", "Au", "Au", "Au", "Au", "Au", "Au", "Au", "Au", "Au", "Au", "Au", "Au", "Au", "Au", "Au", "Au", "Au", "Au", "Au", "Au", "Au", "Au", "Au", "Au", "Au", "Au", "Au", "Au", "Au", "Au", "Au", "Au", "Au", "Au", "Au", "Au", "Au", "Au", "Au", "Au", "Au", "Au", "Au", "Au", "Au", "Au", "Au", "Au", "Au", "Au", "Au", "Au", "Au", "Au", "Au", "Au", "Au", "Au", "Au", "Au", "Au", "Au", "Au", "Au", "Au", "Au", "Au", "Au", "Au", "Au", "Au", "Au", "Au", "Au", "Au", "Au", "Au", "Au", "Au", "Au", "Au", "Au", "Au", "Au"], "cell": [[12.3729, 0.0, 0.0], [0.0, 12.3729, 0.0], [0.0, 0.0, 12.3729]], "positions": [[0.0, 0.0, 0.0], [0.0, 2.06215, 2.06215], [2.06215, 0.0, 2.06215], [2.06215, 2.06215, 0.0], [0.0, 0.0, 4.1243], [0.0, 2.06215, 6.18645], [2.06215, 0.0, 6.18645], [2.06215, 2.06215, 4.1243], [0.0, 0.0, 8.2486], [0.0, 2.06215, 10.31075], [2.06215, 0.0, 10.31075], [2.06215, 2.06215, 8.2486], [0.0, 4.1243, 0.0], [0.0, 6.18645, 2.06215], [2.06215, 4.1243, 2.06215], [2.06215, 6.18645, 0.0], [0.0, 4.1243, 4.1243], [0.0, 6.18645, 6.18645], [2.06215, 4.1243, 6.18645], [2.06215, 6.18645, 4.1243], [0.0, 4.1243, 8.2486], [0.0, 6.18645, 10.31075], [2.06215, 4.1243, 10.31075], [2.06215, 6.18645, 8.2486], [0.0, 8.2486, 0.0], [0.0, 10.31075, 2.06215], [2.06215, 8.2486, 2.06215], [2.06215, 10.31075, 0.0], [0.0, 8.2486, 4.1243], [0.0, 10.31075, 6.18645], [2.06215, 8.2486, 6.18645], [2.06215, 10.31075, 4.1243], [0.0, 8.2486, 8.2486], [0.0, 10.31075, 10.31075], [2.06215, 8.2486, 10.31075], [2.06215, 10.31075, 8.2486], [4.1243, 0.0, 0.0], [4.1243, 2.06215, 2.06215], [6.18645, 0.0, 2.06215], [6.18645, 2.06215, 0.0], [4.1243, 0.0, 4.1243], [4.1243, 2.06215, 6.18645], [6.18645, 0.0, 6.18645], [6.18645, 2.06215, 4.1243], [4.1243, 0.0, 8.2486], [4.1243, 2.06215, 10.31075], [6.18645, 0.0, 10.31075], [6.18645, 2.06215, 8.2486], [4.1243, 4.1243, 0.0], [4.1243, 6.18645, 2.06215], [6.18645, 4.1243, 2.06215], [6.18645, 6.18645, 0.0], [4.1243, 4.1243, 4.1243], [4.1243, 6.18645, 6.18645], [6.18645, 4.1243, 6.18645], [6.18645, 6.18645, 4.1243], [4.1243, 4.1243, 8.2486], [4.1243, 6.18645, 10.31075], [6.18645, 4.1243, 10.31075], [6.18645, 6.18645, 8.2486], [4.1243, 8.2486, 0.0], [4.1243, 10.31075, 2.06215], [6.18645, 8.2486, 2.06215], [6.18645, 10.31075, 0.0], [4.1243, 8.2486, 4.1243], [4.1243, 10.31075, 6.18645], [6.18645, 8.2486, 6.18645], [6.18645, 10.31075, 4.1243], [4.1243, 8.2486, 8.2486], [4.1243, 10.31075, 10.31075], [6.18645, 8.2486, 10.31075], [6.18645, 10.31075, 8.2486], [8.2486, 0.0, 0.0], [8.2486, 2.06215, 2.06215], [10.31075, 0.0, 2.06215], [10.31075, 2.06215, 0.0], [8.2486, 0.0, 4.1243], [8.2486, 2.06215, 6.18645], [10.31075, 0.0, 6.18645], [10.31075, 2.06215, 4.1243], [8.2486, 0.0, 8.2486], [8.2486, 2.06215, 10.31075], [10.31075, 0.0, 10.31075], [10.31075, 2.06215, 8.2486], [8.2486, 4.1243, 0.0], [8.2486, 6.18645, 2.06215], [10.31075, 4.1243, 2.06215], [10.31075, 6.18645, 0.0], [8.2486, 4.1243, 4.1243], [8.2486, 6.18645, 6.18645], [10.31075, 4.1243, 6.18645], [10.31075, 6.18645, 4.1243], [8.2486, 4.1243, 8.2486], [8.2486, 6.18645, 10.31075], [10.31075, 4.1243, 10.31075], [10.31075, 6.18645, 8.2486], [8.2486, 8.2486, 0.0], [8.2486, 10.31075, 2.06215], [10.31075, 8.2486, 2.06215], [10.31075, 10.31075, 0.0], [8.2486, 8.2486, 4.1243], [8.2486, 10.31075, 6.18645], [10.31075, 8.2486, 6.18645], [10.31075, 10.31075, 4.1243], [8.2486, 8.2486, 8.2486], [8.2486, 10.31075, 10.31075], [10.31075, 8.2486, 10.31075], [10.31075, 10.31075, 8.2486]]}}, {"cell": "grain with one Cl", "site": "in place of one Au, 12 neighbours at 2.97 Å and the next at 4.10", "energy_from_the_grain_eV": 0.0, "k_mesh": [6, 6, 6], "energy_eV": -1409577.4750228086, "stress_GPa": [[-0.414, 0.0, -0.0], [0.0, -0.414, -0.0], [-0.0, -0.0, -0.414]], "total_site_moment_bohr_magnetons": 0.0, "start_made_by": "relaxation in the learned potential PET-OMat", "start_angstrom": {"symbols": ["Cl", "Au", "Au", "Au", "Au", "Au", "Au", "Au", "Au", "Au", "Au", "Au", "Au", "Au", "Au", "Au", "Au", "Au", "Au", "Au", "Au", "Au", "Au", "Au", "Au", "Au", "Au", "Au", "Au", "Au", "Au", "Au", "Au", "Au", "Au", "Au", "Au", "Au", "Au", "Au", "Au", "Au", "Au", "Au", "Au", "Au", "Au", "Au", "Au", "Au", "Au", "Au", "Au", "Au", "Au", "Au", "Au", "Au", "Au", "Au", "Au", "Au", "Au", "Au", "Au", "Au", "Au", "Au", "Au", "Au", "Au", "Au", "Au", "Au", "Au", "Au", "Au", "Au", "Au", "Au", "Au", "Au", "Au", "Au", "Au", "Au", "Au", "Au", "Au", "Au", "Au", "Au", "Au", "Au", "Au", "Au", "Au", "Au", "Au", "Au", "Au", "Au", "Au", "Au", "Au", "Au", "Au", "Au"], "cell": [[12.3729, 0.0, 0.0], [0.0, 12.3729, 0.0], [0.0, 0.0, 12.3729]], "positions": [[0.001142, 0.002503, 0.005775], [0.001142, 2.102235, 2.105507], [2.100874, 0.002503, 2.105507], [2.100874, 2.102235, 0.005775], [0.001142, 0.002503, 4.104794], [0.001142, 2.056439, 6.192225], [2.055077, 0.002503, 6.192225], [2.066571, 2.067933, 4.136964], [0.001142, 0.002503, 8.279657], [0.001142, 2.102235, 10.278943], [2.100874, 0.002503, 10.278943], [2.066571, 2.067933, 8.247486], [0.001142, 4.101522, 0.005775], [0.001142, 6.188953, 2.059711], [2.066571, 4.133692, 2.071205], [2.055077, 6.188953, 0.005775], [0.001142, 4.148026, 4.151298], [0.001142, 6.188953, 6.192225], [2.067248, 4.125227, 6.192225], [2.067248, 6.188953, 4.128499], [0.001142, 4.148026, 8.233152], [0.001142, 6.188953, 10.32474], [2.066571, 4.133692, 10.313246], [2.067248, 6.188953, 8.255951], [0.001142, 8.276385, 0.005775], [0.001142, 10.275671, 2.105507], [2.066571, 8.244214, 2.071205], [2.100874, 10.275671, 0.005775], [0.001142, 8.22988, 4.151298], [0.001142, 10.321468, 6.192225], [2.067248, 8.252679, 6.192225], [2.066571, 10.309974, 4.136964], [0.001142, 8.22988, 8.233152], [0.001142, 10.275671, 10.278943], [2.066571, 8.244214, 10.313246], [2.066571, 10.309974, 8.247486], [4.10016, 0.002503, 0.005775], [4.132331, 2.067933, 2.071205], [6.187592, 0.002503, 2.059711], [6.187592, 2.056439, 0.005775], [4.146664, 0.002503, 4.151298], [4.123866, 2.06861, 6.192225], [6.187592, 0.002503, 6.192225], [6.187592, 2.06861, 4.128499], [4.146664, 0.002503, 8.233152], [4.132331, 2.067933, 10.313246], [6.187592, 0.002503, 10.32474], [6.187592, 2.06861, 8.255951], [4.146664, 4.148026, 0.005775], [4.123866, 6.188953, 2.071882], [6.187592, 4.125227, 2.071882], [6.187592, 6.188953, 0.005775], [4.126891, 4.128252, 4.131524], [4.12627, 6.188953, 6.192225], [6.187592, 4.127632, 6.192225], [6.187592, 6.188953, 4.130904], [4.126891, 4.128252, 8.252926], [4.123866, 6.188953, 10.312569], [6.187592, 4.125227, 10.312569], [6.187592, 6.188953, 8.253546], [4.146664, 8.22988, 0.005775], [4.132331, 10.309974, 2.071205], [6.187592, 8.252679, 2.071882], [6.187592, 10.321468, 0.005775], [4.126891, 8.249654, 4.131524], [4.123866, 10.309297, 6.192225], [6.187592, 8.250274, 6.192225], [6.187592, 10.309297, 4.128499], [4.126891, 8.249654, 8.252926], [4.132331, 10.309974, 10.313246], [6.187592, 8.252679, 10.312569], [6.187592, 10.309297, 8.255951], [8.275023, 0.002503, 0.005775], [8.242853, 2.067933, 2.071205], [10.274309, 0.002503, 2.105507], [10.274309, 2.102235, 0.005775], [8.228519, 0.002503, 4.151298], [8.251317, 2.06861, 6.192225], [10.320106, 0.002503, 6.192225], [10.308612, 2.067933, 4.136964], [8.228519, 0.002503, 8.233152], [8.242853, 2.067933, 10.313246], [10.274309, 0.002503, 10.278943], [10.308612, 2.067933, 8.247486], [8.228519, 4.148026, 0.005775], [8.251317, 6.188953, 2.071882], [10.308612, 4.133692, 2.071205], [10.320106, 6.188953, 0.005775], [8.248292, 4.128252, 4.131524], [8.248913, 6.188953, 6.192225], [10.307935, 4.125227, 6.192225], [10.307935, 6.188953, 4.128499], [8.248292, 4.128252, 8.252926], [8.251317, 6.188953, 10.312569], [10.308612, 4.133692, 10.313246], [10.307935, 6.188953, 8.255951], [8.228519, 8.22988, 0.005775], [8.242853, 10.309974, 2.071205], [10.308612, 8.244214, 2.071205], [10.274309, 10.275671, 0.005775], [8.248292, 8.249654, 4.131524], [8.251317, 10.309297, 6.192225], [10.307935, 8.252679, 6.192225], [10.308612, 10.309974, 4.136964], [8.248292, 8.249654, 8.252926], [8.242853, 10.309974, 10.313246], [10.308612, 8.244214, 10.313246], [10.308612, 10.309974, 8.247486]]}, "relaxed_by_dft_angstrom": {"symbols": ["Cl", "Au", "Au", "Au", "Au", "Au", "Au", "Au", "Au", "Au", "Au", "Au", "Au", "Au", "Au", "Au", "Au", "Au", "Au", "Au", "Au", "Au", "Au", "Au", "Au", "Au", "Au", "Au", "Au", "Au", "Au", "Au", "Au", "Au", "Au", "Au", "Au", "Au", "Au", "Au", "Au", "Au", "Au", "Au", "Au", "Au", "Au", "Au", "Au", "Au", "Au", "Au", "Au", "Au", "Au", "Au", "Au", "Au", "Au", "Au", "Au", "Au", "Au", "Au", "Au", "Au", "Au", "Au", "Au", "Au", "Au", "Au", "Au", "Au", "Au", "Au", "Au", "Au", "Au", "Au", "Au", "Au", "Au", "Au", "Au", "Au", "Au", "Au", "Au", "Au", "Au", "Au", "Au", "Au", "Au", "Au", "Au", "Au", "Au", "Au", "Au", "Au", "Au", "Au", "Au", "Au", "Au", "Au"], "cell": [[12.3729, 0.0, 0.0], [0.0, 12.3729, 0.0], [0.0, 0.0, 12.3729]], "positions": [[0.001142, 0.002503, 0.005775], [0.001142, 2.102235, 2.105507], [2.100874, 0.002503, 2.105507], [2.100874, 2.102235, 0.005775], [0.001142, 0.002503, 4.104794], [0.001142, 2.056439, 6.192225], [2.055077, 0.002503, 6.192225], [2.066571, 2.067933, 4.136964], [0.001142, 0.002503, 8.279657], [0.001142, 2.102235, 10.278943], [2.100874, 0.002503, 10.278943], [2.066571, 2.067933, 8.247486], [0.001142, 4.101522, 0.005775], [0.001142, 6.188953, 2.059711], [2.066571, 4.133692, 2.071205], [2.055077, 6.188953, 0.005775], [0.001142, 4.148026, 4.151298], [0.001142, 6.188953, 6.192225], [2.067248, 4.125227, 6.192225], [2.067248, 6.188953, 4.128499], [0.001142, 4.148026, 8.233152], [0.001142, 6.188953, 10.32474], [2.066571, 4.133692, 10.313246], [2.067248, 6.188953, 8.255951], [0.001142, 8.276385, 0.005775], [0.001142, 10.275671, 2.105507], [2.066571, 8.244214, 2.071205], [2.100874, 10.275671, 0.005775], [0.001142, 8.22988, 4.151298], [0.001142, 10.321468, 6.192225], [2.067248, 8.252679, 6.192225], [2.066571, 10.309974, 4.136964], [0.001142, 8.22988, 8.233152], [0.001142, 10.275671, 10.278943], [2.066571, 8.244214, 10.313246], [2.066571, 10.309974, 8.247486], [4.10016, 0.002503, 0.005775], [4.132331, 2.067933, 2.071205], [6.187592, 0.002503, 2.059711], [6.187592, 2.056439, 0.005775], [4.146665, 0.002503, 4.151298], [4.123866, 2.06861, 6.192225], [6.187592, 0.002503, 6.192225], [6.187592, 2.06861, 4.128499], [4.146665, 0.002503, 8.233152], [4.132331, 2.067933, 10.313246], [6.187592, 0.002503, 10.32474], [6.187592, 2.06861, 8.255951], [4.146665, 4.148026, 0.005775], [4.123866, 6.188953, 2.071882], [6.187592, 4.125227, 2.071882], [6.187592, 6.188953, 0.005775], [4.126891, 4.128252, 4.131524], [4.126271, 6.188953, 6.192225], [6.187592, 4.127632, 6.192225], [6.187592, 6.188953, 4.130904], [4.126891, 4.128252, 8.252926], [4.123866, 6.188953, 10.312569], [6.187592, 4.125227, 10.312569], [6.187592, 6.188953, 8.253546], [4.146665, 8.22988, 0.005775], [4.132331, 10.309974, 2.071205], [6.187592, 8.252679, 2.071882], [6.187592, 10.321468, 0.005775], [4.126891, 8.249654, 4.131524], [4.123866, 10.309297, 6.192225], [6.187592, 8.250274, 6.192225], [6.187592, 10.309297, 4.128499], [4.126891, 8.249654, 8.252926], [4.132331, 10.309974, 10.313246], [6.187592, 8.252679, 10.312569], [6.187592, 10.309297, 8.255951], [8.275023, 0.002503, 0.005775], [8.242853, 2.067933, 2.071205], [10.27431, 0.002503, 2.105507], [10.27431, 2.102235, 0.005775], [8.228519, 0.002503, 4.151298], [8.251318, 2.06861, 6.192225], [10.320106, 0.002503, 6.192225], [10.308612, 2.067933, 4.136964], [8.228519, 0.002503, 8.233152], [8.242853, 2.067933, 10.313246], [10.27431, 0.002503, 10.278943], [10.308612, 2.067933, 8.247486], [8.228519, 4.148026, 0.005775], [8.251318, 6.188953, 2.071882], [10.308612, 4.133692, 2.071205], [10.320106, 6.188953, 0.005775], [8.248293, 4.128252, 4.131524], [8.248913, 6.188953, 6.192225], [10.307935, 4.125227, 6.192225], [10.307935, 6.188953, 4.128499], [8.248293, 4.128252, 8.252926], [8.251318, 6.188953, 10.312569], [10.308612, 4.133692, 10.313246], [10.307935, 6.188953, 8.255951], [8.228519, 8.22988, 0.005775], [8.242853, 10.309974, 2.071205], [10.308612, 8.244214, 2.071205], [10.27431, 10.275671, 0.005775], [8.248293, 8.249654, 4.131524], [8.251318, 10.309297, 6.192225], [10.307935, 8.252679, 6.192225], [10.308612, 10.309974, 4.136964], [8.248293, 8.249654, 8.252926], [8.242853, 10.309974, 10.313246], [10.308612, 8.244214, 10.313246], [10.308612, 10.309974, 8.247486]]}}, {"cell": "clean Σ9(221) tilt boundary", "k_mesh": [4, 4, 2], "energy_eV": -1263693.6479817806, "stress_GPa": [[1.8215, -0.0, -0.0], [-0.0, 0.8446, -0.0224], [-0.0, -0.0224, 0.1522]], "total_site_moment_bohr_magnetons": 0.0, "start_made_by": "relaxation in the learned potential PET-OMat", "start_angstrom": {"symbols": ["Au", "Au", "Au", "Au", "Au", "Au", "Au", "Au", "Au", "Au", "Au", "Au", "Au", "Au", "Au", "Au", "Au", "Au", "Au", "Au", "Au", "Au", "Au", "Au", "Au", "Au", "Au", "Au", "Au", "Au", "Au", "Au", "Au", "Au", "Au", "Au", "Au", "Au", "Au", "Au", "Au", "Au", "Au", "Au", "Au", "Au", "Au", "Au", "Au", "Au", "Au", "Au", "Au", "Au", "Au", "Au", "Au", "Au", "Au", "Au", "Au", "Au", "Au", "Au", "Au", "Au", "Au", "Au", "Au", "Au", "Au", "Au", "Au", "Au", "Au", "Au", "Au", "Au", "Au", "Au", "Au", "Au", "Au", "Au", "Au", "Au", "Au", "Au", "Au", "Au", "Au", "Au", "Au", "Au", "Au", "Au"], "cell": [[8.748961, -0.0, -0.0], [-0.0, 8.748961, -0.0], [-0.0, 0.874896, 22.723757]], "positions": [[0.733412, 8.960013, 17.651786], [2.191572, 2.654693, 18.190773], [0.733412, 5.008933, 18.8799], [2.191572, 7.443583, 19.701152], [0.733412, 1.157521, 20.371398], [2.191572, 3.588873, 20.951993], [0.733412, 5.997183, 21.730097], [2.191572, 8.419217, 22.417087], [0.733412, 1.274692, 0.333305], [2.191572, 3.696726, 1.020296], [0.733412, 6.105035, 1.798399], [2.191572, 8.536388, 2.378995], [0.733412, 2.250326, 3.049241], [2.191572, 4.684976, 3.870492], [0.733412, 7.039216, 4.559619], [2.191572, 0.733896, 5.098607], [2.191572, 6.579051, 16.989356], [0.733412, 2.227644, 15.759791], [2.191572, 4.598527, 15.063931], [0.733412, 7.06246, 14.569688], [2.191572, 0.665099, 13.858661], [0.733412, 3.07793, 13.030464], [2.191572, 5.591557, 12.386317], [0.733412, 8.031318, 11.790418], [2.191572, 1.662591, 10.959975], [0.733412, 4.102352, 10.364076], [2.191572, 6.615979, 9.719929], [0.733412, 9.02881, 8.891731], [2.191572, 2.631449, 8.180705], [0.733412, 5.095382, 7.686462], [2.191572, 7.466265, 6.990602], [0.733412, 3.114858, 5.761037], [3.649732, 8.960013, 17.651786], [5.107893, 2.654693, 18.190773], [3.649732, 5.008933, 18.8799], [5.107893, 7.443583, 19.701152], [3.649732, 1.157521, 20.371398], [5.107893, 3.588873, 20.951993], [3.649732, 5.997183, 21.730097], [5.107893, 8.419217, 22.417087], [3.649732, 1.274692, 0.333305], [5.107893, 3.696726, 1.020296], [3.649732, 6.105035, 1.798399], [5.107893, 8.536388, 2.378995], [3.649732, 2.250326, 3.049241], [5.107893, 4.684976, 3.870492], [3.649732, 7.039216, 4.559619], [5.107893, 0.733896, 5.098607], [5.107893, 6.579051, 16.989356], [3.649732, 2.227644, 15.759791], [5.107893, 4.598527, 15.063931], [3.649732, 7.06246, 14.569688], [5.107893, 0.665099, 13.858661], [3.649732, 3.07793, 13.030464], [5.107893, 5.591557, 12.386317], [3.649732, 8.031318, 11.790418], [5.107893, 1.662591, 10.959975], [3.649732, 4.102352, 10.364076], [5.107893, 6.615979, 9.719929], [3.649732, 9.02881, 8.891731], [5.107893, 2.631449, 8.180705], [3.649732, 5.095382, 7.686462], [5.107893, 7.466265, 6.990602], [3.649732, 3.114858, 5.761037], [6.566053, 8.960013, 17.651786], [8.024213, 2.654693, 18.190773], [6.566053, 5.008933, 18.8799], [8.024213, 7.443583, 19.701152], [6.566053, 1.157521, 20.371398], [8.024213, 3.588873, 20.951993], [6.566053, 5.997183, 21.730097], [8.024213, 8.419217, 22.417087], [6.566053, 1.274692, 0.333305], [8.024213, 3.696726, 1.020296], [6.566053, 6.105035, 1.798399], [8.024213, 8.536388, 2.378995], [6.566053, 2.250326, 3.049241], [8.024213, 4.684976, 3.870492], [6.566053, 7.039216, 4.559619], [8.024213, 0.733896, 5.098607], [8.024213, 6.579051, 16.989356], [6.566053, 2.227644, 15.759791], [8.024213, 4.598527, 15.063931], [6.566053, 7.06246, 14.569688], [8.024213, 0.665099, 13.858661], [6.566053, 3.07793, 13.030464], [8.024213, 5.591557, 12.386317], [6.566053, 8.031318, 11.790418], [8.024213, 1.662591, 10.959975], [6.566053, 4.102352, 10.364076], [8.024213, 6.615979, 9.719929], [6.566053, 9.02881, 8.891731], [8.024213, 2.631449, 8.180705], [6.566053, 5.095382, 7.686462], [8.024213, 7.466265, 6.990602], [6.566053, 3.114858, 5.761037]]}, "relaxed_by_dft_angstrom": {"symbols": ["Au", "Au", "Au", "Au", "Au", "Au", "Au", "Au", "Au", "Au", "Au", "Au", "Au", "Au", "Au", "Au", "Au", "Au", "Au", "Au", "Au", "Au", "Au", "Au", "Au", "Au", "Au", "Au", "Au", "Au", "Au", "Au", "Au", "Au", "Au", "Au", "Au", "Au", "Au", "Au", "Au", "Au", "Au", "Au", "Au", "Au", "Au", "Au", "Au", "Au", "Au", "Au", "Au", "Au", "Au", "Au", "Au", "Au", "Au", "Au", "Au", "Au", "Au", "Au", "Au", "Au", "Au", "Au", "Au", "Au", "Au", "Au", "Au", "Au", "Au", "Au", "Au", "Au", "Au", "Au", "Au", "Au", "Au", "Au", "Au", "Au", "Au", "Au", "Au", "Au", "Au", "Au", "Au", "Au", "Au", "Au"], "cell": [[8.748961, 0.0, 0.0], [0.0, 8.748961, 0.0], [0.0, 0.874896, 22.723757]], "positions": [[0.733412, 8.955521, 17.629233], [2.191572, 2.656861, 18.177018], [0.733412, 5.007063, 18.882518], [2.191572, 7.455437, 19.694462], [0.733412, 1.166417, 20.348328], [2.191572, 3.591299, 20.96301], [0.733412, 6.002419, 21.722182], [2.191572, 8.431066, 22.413244], [0.733412, 1.262843, 0.337149], [2.191572, 3.69149, 1.02821], [0.733412, 6.10261, 1.787383], [2.191572, 8.527492, 2.402065], [0.733412, 2.238472, 3.055931], [2.191572, 4.686846, 3.867875], [0.733412, 7.037048, 4.573375], [2.191572, 0.738388, 5.12116], [2.191572, 6.568374, 16.993431], [0.733412, 2.22723, 15.748321], [2.191572, 4.59751, 15.075037], [0.733412, 7.068918, 14.577137], [2.191572, 0.666951, 13.856788], [0.733412, 3.088457, 13.025806], [2.191572, 5.590352, 12.39871], [0.733412, 8.030089, 11.785881], [2.191572, 1.66382, 10.964511], [0.733412, 4.103557, 10.351683], [2.191572, 6.605452, 9.724587], [0.733412, 9.026958, 8.893605], [2.191572, 2.624991, 8.173255], [0.733412, 5.096399, 7.675355], [2.191572, 7.466679, 7.002071], [0.733412, 3.125535, 5.756962], [3.649732, 8.955521, 17.629233], [5.107893, 2.656861, 18.177018], [3.649732, 5.007063, 18.882518], [5.107893, 7.455437, 19.694462], [3.649732, 1.166417, 20.348328], [5.107893, 3.591299, 20.96301], [3.649732, 6.002419, 21.722182], [5.107893, 8.431066, 22.413244], [3.649732, 1.262843, 0.337149], [5.107893, 3.69149, 1.02821], [3.649732, 6.10261, 1.787383], [5.107893, 8.527492, 2.402065], [3.649732, 2.238472, 3.055931], [5.107893, 4.686846, 3.867875], [3.649732, 7.037048, 4.573375], [5.107893, 0.738388, 5.12116], [5.107893, 6.568374, 16.993431], [3.649732, 2.22723, 15.748321], [5.107893, 4.59751, 15.075037], [3.649732, 7.068918, 14.577137], [5.107893, 0.666951, 13.856788], [3.649732, 3.088457, 13.025806], [5.107893, 5.590352, 12.39871], [3.649732, 8.030089, 11.785881], [5.107893, 1.66382, 10.964511], [3.649732, 4.103557, 10.351683], [5.107893, 6.605452, 9.724587], [3.649732, 9.026958, 8.893605], [5.107893, 2.624991, 8.173255], [3.649732, 5.096399, 7.675355], [5.107893, 7.466679, 7.002071], [3.649732, 3.125535, 5.756962], [6.566053, 8.955521, 17.629233], [8.024213, 2.656861, 18.177018], [6.566053, 5.007063, 18.882518], [8.024213, 7.455437, 19.694462], [6.566053, 1.166417, 20.348328], [8.024213, 3.591299, 20.96301], [6.566053, 6.002419, 21.722182], [8.024213, 8.431066, 22.413244], [6.566053, 1.262843, 0.337149], [8.024213, 3.69149, 1.02821], [6.566053, 6.10261, 1.787383], [8.024213, 8.527492, 2.402065], [6.566053, 2.238472, 3.055931], [8.024213, 4.686846, 3.867875], [6.566053, 7.037048, 4.573375], [8.024213, 0.738388, 5.12116], [8.024213, 6.568374, 16.993431], [6.566053, 2.22723, 15.748321], [8.024213, 4.59751, 15.075037], [6.566053, 7.068918, 14.577137], [8.024213, 0.666951, 13.856788], [6.566053, 3.088457, 13.025806], [8.024213, 5.590352, 12.39871], [6.566053, 8.030089, 11.785881], [8.024213, 1.66382, 10.964511], [6.566053, 4.103557, 10.351683], [8.024213, 6.605452, 9.724587], [6.566053, 9.026958, 8.893605], [8.024213, 2.624991, 8.173255], [6.566053, 5.096399, 7.675355], [8.024213, 7.466679, 7.002071], [6.566053, 3.125535, 5.756962]]}}, {"cell": "Σ9(221) tilt boundary with one Cl", "site": "in place of one Au, 0.7 Å from site 3, with like sites only 2.92 Å apart, 13 neighbours at 2.55–3.49 Å and the next at 3.78", "energy_from_the_grain_eV": -0.602, "k_mesh": [4, 4, 2], "energy_eV": -1251613.315149609, "stress_GPa": [[1.4267, -0.0, -0.0], [-0.0, 0.4479, 0.0181], [-0.0, 0.0181, -0.0689]], "total_site_moment_bohr_magnetons": 0.0, "start_made_by": "relaxation in the learned potential PET-OMat", "start_angstrom": {"symbols": ["Au", "Au", "Au", "Au", "Au", "Au", "Au", "Au", "Au", "Au", "Au", "Au", "Au", "Au", "Au", "Au", "Au", "Au", "Au", "Au", "Au", "Au", "Au", "Au", "Au", "Au", "Au", "Au", "Au", "Au", "Au", "Au", "Au", "Au", "Au", "Au", "Au", "Au", "Au", "Au", "Au", "Au", "Au", "Au", "Au", "Au", "Au", "Au", "Au", "Au", "Au", "Au", "Au", "Au", "Au", "Au", "Au", "Au", "Au", "Au", "Au", "Au", "Au", "Au", "Au", "Au", "Au", "Au", "Au", "Au", "Au", "Au", "Au", "Au", "Au", "Au", "Au", "Au", "Au", "Cl", "Au", "Au", "Au", "Au", "Au", "Au", "Au", "Au", "Au", "Au", "Au", "Au", "Au", "Au", "Au", "Au"], "cell": [[8.748961, 0.0, 0.0], [0.0, 8.748961, 0.0], [0.0, 0.874896, 22.723757]], "positions": [[0.733672, 8.952032, 17.632151], [2.191728, 2.65416, 18.180468], [0.733246, 5.004008, 18.887369], [2.189038, 7.460698, 19.685242], [0.734005, 1.170255, 20.35211], [2.188986, 3.590185, 20.966286], [0.731156, 6.010066, 21.719128], [2.19572, 8.44136, 22.406066], [0.723988, 1.254218, 0.354513], [2.199082, 3.697029, 0.993631], [0.722109, 6.1208, 1.758476], [2.174749, 8.531214, 2.408137], [0.723228, 2.235003, 3.066004], [2.208708, 4.67333, 3.796001], [0.746982, 7.026517, 4.535058], [2.212377, 0.760332, 5.085696], [2.192833, 6.561226, 16.993737], [0.734348, 2.224197, 15.756364], [2.191183, 4.59364, 15.074023], [0.735148, 7.070174, 14.585712], [2.195152, 0.668582, 13.861955], [0.734951, 3.080974, 13.034284], [2.193507, 5.601057, 12.405132], [0.73971, 8.037823, 11.798904], [2.201148, 1.670432, 10.955798], [0.741321, 4.109339, 10.383193], [2.200384, 6.625719, 9.724957], [0.729853, 9.013796, 8.909633], [2.178472, 2.613526, 8.159949], [0.763476, 5.095896, 7.717123], [2.187127, 7.475802, 6.974198], [0.784307, 3.228335, 5.726974], [3.650676, 8.951792, 17.619363], [5.109625, 2.65416, 18.180468], [3.650676, 5.002061, 18.87962], [5.112315, 7.460698, 19.685242], [3.650676, 1.172275, 20.334573], [5.112367, 3.590185, 20.966286], [3.650676, 6.016135, 21.686866], [5.105633, 8.44136, 22.406066], [3.650676, 1.253434, 0.330609], [5.102271, 3.697029, 0.993631], [3.650676, 6.119132, 1.75987], [5.126604, 8.531214, 2.408137], [3.650676, 2.235085, 3.02792], [5.092645, 4.67333, 3.796001], [3.650676, 7.032717, 4.564523], [5.088976, 0.760332, 5.085696], [5.10852, 6.561226, 16.993737], [3.650676, 2.229459, 15.750186], [5.11017, 4.59364, 15.074023], [3.650676, 7.065724, 14.578975], [5.106201, 0.668582, 13.861955], [3.650676, 3.090756, 13.024781], [5.107846, 5.601057, 12.405132], [3.650676, 8.041197, 11.78721], [5.100205, 1.670432, 10.955798], [3.650676, 4.115571, 10.356809], [5.100969, 6.625719, 9.724957], [3.650676, 9.038179, 8.855687], [5.122881, 2.613526, 8.159949], [3.650676, 5.095366, 7.693586], [5.114226, 7.475802, 6.974198], [3.650676, 3.146484, 5.75147], [6.567681, 8.952032, 17.632151], [8.025157, 2.652663, 18.186648], [6.568107, 5.004008, 18.887369], [8.025157, 7.451615, 19.688204], [6.567348, 1.170255, 20.35211], [8.025157, 3.591685, 20.975169], [6.570197, 6.010066, 21.719128], [8.025157, 8.446188, 22.406242], [6.577365, 1.254218, 0.354513], [8.025157, 3.688076, 1.028949], [6.579244, 6.1208, 1.758476], [8.025157, 8.551873, 2.494861], [6.578125, 2.235003, 3.066004], [8.025157, 4.684023, 3.836964], [6.554371, 7.026517, 4.535058], [8.025157, 0.812194, 5.781148], [8.025157, 6.562849, 16.993536], [6.567005, 2.224197, 15.756364], [8.025157, 4.591679, 15.081106], [6.566205, 7.070174, 14.585712], [8.025157, 0.666255, 13.865847], [6.566402, 3.080974, 13.034284], [8.025157, 5.597556, 12.418545], [6.561643, 8.037823, 11.798904], [8.025157, 1.657856, 10.973232], [6.560032, 4.109339, 10.383193], [8.025157, 6.611002, 9.756075], [6.5715, 9.013796, 8.909633], [8.025157, 2.687417, 8.227155], [6.537877, 5.095896, 7.717123], [8.025157, 7.319944, 6.995342], [6.517046, 3.228335, 5.726974]]}, "relaxed_by_dft_angstrom": {"symbols": ["Au", "Au", "Au", "Au", "Au", "Au", "Au", "Au", "Au", "Au", "Au", "Au", "Au", "Au", "Au", "Au", "Au", "Au", "Au", "Au", "Au", "Au", "Au", "Au", "Au", "Au", "Au", "Au", "Au", "Au", "Au", "Au", "Au", "Au", "Au", "Au", "Au", "Au", "Au", "Au", "Au", "Au", "Au", "Au", "Au", "Au", "Au", "Au", "Au", "Au", "Au", "Au", "Au", "Au", "Au", "Au", "Au", "Au", "Au", "Au", "Au", "Au", "Au", "Au", "Au", "Au", "Au", "Au", "Au", "Au", "Au", "Au", "Au", "Au", "Au", "Au", "Au", "Au", "Au", "Cl", "Au", "Au", "Au", "Au", "Au", "Au", "Au", "Au", "Au", "Au", "Au", "Au", "Au", "Au", "Au", "Au"], "cell": [[8.748961, 0.0, 0.0], [0.0, 8.748961, 0.0], [0.0, 0.874896, 22.723757]], "positions": [[0.732279, 8.955289, 17.629135], [2.192668, 2.656654, 18.184594], [0.734806, 5.004029, 18.88981], [2.188586, 7.460552, 19.688165], [0.734899, 1.166482, 20.352812], [2.190889, 3.587001, 20.967756], [0.733161, 6.002414, 21.720302], [2.195677, 8.434588, 22.404791], [0.724416, 1.258366, 0.346386], [2.196189, 3.696103, 1.002038], [0.722044, 6.116089, 1.75686], [2.171312, 8.534516, 2.395269], [0.719326, 2.230247, 3.071464], [2.213866, 4.671948, 3.800137], [0.744813, 7.019779, 4.517085], [2.20828, 0.746177, 5.067905], [2.1947, 6.566115, 16.998193], [0.736545, 2.235687, 15.761284], [2.19382, 4.602135, 15.070393], [0.734052, 7.072199, 14.58771], [2.193344, 0.670285, 13.867109], [0.735157, 3.079635, 13.03679], [2.192921, 5.595714, 12.400068], [0.739131, 8.031882, 11.806023], [2.199921, 1.662391, 10.959551], [0.743465, 4.105887, 10.384278], [2.200896, 6.62964, 9.720238], [0.732899, 9.015148, 8.909692], [2.176661, 2.621902, 8.170812], [0.760227, 5.105195, 7.720112], [2.188006, 7.47981, 6.966426], [0.793182, 3.237397, 5.730832], [3.650676, 8.954536, 17.621363], [5.108684, 2.656654, 18.184594], [3.650676, 5.004605, 18.886386], [5.112767, 7.460552, 19.688165], [3.650676, 1.169428, 20.339706], [5.110464, 3.587001, 20.967756], [3.650676, 6.008378, 21.696565], [5.105675, 8.434588, 22.404791], [3.650676, 1.257475, 0.336695], [5.105163, 3.696103, 1.002038], [3.650676, 6.123031, 1.763134], [5.130041, 8.534516, 2.395269], [3.650676, 2.239184, 3.033381], [5.087487, 4.671948, 3.800137], [3.650676, 7.025051, 4.560458], [5.093073, 0.746177, 5.067905], [5.106653, 6.566115, 16.998193], [3.650676, 2.234738, 15.753952], [5.107532, 4.602135, 15.070393], [3.650676, 7.070902, 14.57814], [5.108009, 0.670285, 13.867109], [3.650676, 3.087096, 13.024194], [5.108432, 5.595714, 12.400068], [3.650676, 8.03605, 11.790785], [5.101431, 1.662391, 10.959551], [3.650676, 4.114837, 10.356094], [5.100457, 6.62964, 9.720238], [3.650676, 9.042482, 8.855047], [5.124691, 2.621902, 8.170812], [3.650676, 5.097949, 7.68561], [5.113347, 7.47981, 6.966426], [3.650676, 3.120294, 5.762335], [6.569074, 8.955289, 17.629135], [8.025157, 2.654278, 18.190157], [6.566546, 5.004029, 18.88981], [8.025157, 7.448999, 19.687225], [6.566454, 1.166482, 20.352812], [8.025157, 3.591241, 20.975288], [6.568192, 6.002414, 21.720302], [8.025157, 8.435096, 22.396572], [6.576937, 1.258366, 0.346386], [8.025157, 3.685845, 1.032379], [6.579308, 6.116089, 1.75686], [8.025157, 8.54719, 2.464191], [6.582027, 2.230247, 3.071464], [8.025157, 4.673851, 3.838336], [6.556539, 7.019779, 4.517085], [8.025157, 0.838357, 5.78853], [8.025157, 6.561892, 16.997897], [6.564807, 2.235687, 15.761284], [8.025157, 4.59844, 15.076274], [6.5673, 7.072199, 14.58771], [8.025157, 0.668952, 13.873152], [6.566196, 3.079635, 13.03679], [8.025157, 5.591222, 12.408524], [6.562222, 8.031882, 11.806023], [8.025157, 1.650562, 10.980016], [6.557888, 4.105887, 10.384278], [8.025157, 6.623868, 9.748541], [6.568454, 9.015148, 8.909692], [8.025157, 2.696905, 8.243901], [6.541126, 5.105195, 7.720112], [8.025157, 7.326443, 6.974752], [6.508171, 3.237397, 5.730832]]}}, {"cell": "Σ9(221) tilt boundary with one Cl", "site": "in place of one Au, 0.8 Å from site 6, with like sites only 2.92 Å apart, 6 neighbours at 2.67–3.05 Å and the next at 3.40", "energy_from_the_grain_eV": -0.49, "k_mesh": [4, 4, 2], "energy_eV": -1251613.20174573, "stress_GPa": [[1.1658, -0.0, -0.0], [-0.0, 0.3345, 0.0038], [-0.0, 0.0038, -0.1341]], "total_site_moment_bohr_magnetons": 0.0, "start_made_by": "relaxation in the learned potential PET-OMat", "start_angstrom": {"symbols": ["Au", "Au", "Au", "Au", "Au", "Au", "Au", "Au", "Au", "Au", "Au", "Au", "Au", "Au", "Au", "Au", "Au", "Au", "Au", "Au", "Au", "Au", "Au", "Au", "Au", "Au", "Au", "Au", "Au", "Au", "Au", "Au", "Au", "Au", "Au", "Au", "Au", "Au", "Au", "Au", "Au", "Au", "Au", "Au", "Au", "Au", "Au", "Au", "Au", "Au", "Au", "Au", "Au", "Au", "Au", "Au", "Au", "Au", "Au", "Au", "Au", "Au", "Au", "Au", "Au", "Au", "Cl", "Au", "Au", "Au", "Au", "Au", "Au", "Au", "Au", "Au", "Au", "Au", "Au", "Au", "Au", "Au", "Au", "Au", "Au", "Au", "Au", "Au", "Au", "Au", "Au", "Au", "Au", "Au", "Au", "Au"], "cell": [[8.748961, 0.0, 0.0], [0.0, 8.748961, 0.0], [0.0, 0.874896, 22.723757]], "positions": [[0.771116, 8.966836, 17.659959], [2.192516, 2.71492, 18.183226], [0.736529, 5.042883, 18.945696], [2.192516, 7.476325, 19.721117], [0.748992, 1.182536, 20.413368], [2.192516, 3.605478, 20.999725], [0.716568, 6.004942, 21.727951], [2.192516, 8.423505, 22.446431], [0.745467, 1.248676, 0.393593], [2.192516, 3.696961, 1.04023], [0.733868, 6.094434, 1.796865], [2.192516, 8.506686, 2.454188], [0.73307, 2.248976, 3.07386], [2.192516, 4.696772, 3.886004], [0.73188, 7.043888, 4.591533], [2.192516, 0.757018, 5.143815], [2.192516, 6.560567, 17.002812], [0.720664, 2.242761, 15.763058], [2.192516, 4.595471, 15.085532], [0.750237, 7.062856, 14.527917], [2.192516, 0.681655, 13.868258], [0.738511, 3.087899, 13.032138], [2.192516, 5.587249, 12.389522], [0.736459, 8.04752, 11.778514], [2.192516, 1.6771, 10.964218], [0.734135, 4.110154, 10.354176], [2.192516, 6.616847, 9.726575], [0.731997, 9.042917, 8.903119], [2.192516, 2.636599, 8.174943], [0.734916, 5.111363, 7.681629], [2.192516, 7.48342, 7.014277], [0.730421, 3.140864, 5.767466], [3.613917, 8.966836, 17.659959], [5.032181, 2.550404, 18.265064], [3.648504, 5.042883, 18.945696], [5.114897, 7.455543, 19.696171], [3.636041, 1.182536, 20.413368], [5.114896, 3.596153, 20.995842], [3.668465, 6.004942, 21.727951], [5.120962, 8.409899, 22.432207], [3.639566, 1.248676, 0.393593], [5.116444, 3.69343, 1.035918], [3.651165, 6.094434, 1.796865], [5.10995, 8.524822, 2.418173], [3.651963, 2.248976, 3.07386], [5.110058, 4.697056, 3.876997], [3.653153, 7.043888, 4.591533], [5.109268, 0.751546, 5.13169], [5.023886, 6.671043, 16.948053], [3.664369, 2.242761, 15.763058], [5.103803, 4.615023, 15.049992], [3.634796, 7.062856, 14.527917], [5.106895, 0.672081, 13.86601], [3.646521, 3.087899, 13.032138], [5.112454, 5.600692, 12.382508], [3.648574, 8.04752, 11.778514], [5.112173, 1.678145, 10.97752], [3.650898, 4.110154, 10.354176], [5.110793, 6.618954, 9.725182], [3.653036, 9.042917, 8.903119], [5.108965, 2.641207, 8.182822], [3.650117, 5.111363, 7.681629], [5.108798, 7.48307, 7.013122], [3.654612, 3.140864, 5.767466], [6.566997, 8.934067, 17.655604], [8.101813, 2.550404, 18.265064], [6.566997, 4.735976, 18.169653], [8.019097, 7.455543, 19.696171], [6.566997, 1.16937, 20.376367], [8.019098, 3.596153, 20.995842], [6.566997, 5.974448, 21.664569], [8.013032, 8.409899, 22.432207], [6.566997, 1.254785, 0.356416], [8.01755, 3.69343, 1.035918], [6.566997, 6.099429, 1.802598], [8.024044, 8.524822, 2.418173], [6.566997, 2.243799, 3.065928], [8.023936, 4.697056, 3.876997], [6.566997, 7.049615, 4.587855], [8.024726, 0.751546, 5.13169], [8.110108, 6.671043, 16.948053], [6.566997, 2.214386, 15.778743], [8.03019, 4.615023, 15.049992], [6.566997, 7.069428, 14.571522], [8.027099, 0.672081, 13.86601], [6.566997, 3.092072, 13.049279], [8.02154, 5.600692, 12.382508], [6.566997, 8.047219, 11.788163], [8.021821, 1.678145, 10.97752], [6.566997, 4.10799, 10.357919], [8.023201, 6.618954, 9.725182], [6.566997, 9.045702, 8.899626], [8.025029, 2.641207, 8.182822], [6.566997, 5.110367, 7.680941], [8.025196, 7.48307, 7.013122], [6.566997, 3.139314, 5.765341]]}, "relaxed_by_dft_angstrom": {"symbols": ["Au", "Au", "Au", "Au", "Au", "Au", "Au", "Au", "Au", "Au", "Au", "Au", "Au", "Au", "Au", "Au", "Au", "Au", "Au", "Au", "Au", "Au", "Au", "Au", "Au", "Au", "Au", "Au", "Au", "Au", "Au", "Au", "Au", "Au", "Au", "Au", "Au", "Au", "Au", "Au", "Au", "Au", "Au", "Au", "Au", "Au", "Au", "Au", "Au", "Au", "Au", "Au", "Au", "Au", "Au", "Au", "Au", "Au", "Au", "Au", "Au", "Au", "Au", "Au", "Au", "Au", "Cl", "Au", "Au", "Au", "Au", "Au", "Au", "Au", "Au", "Au", "Au", "Au", "Au", "Au", "Au", "Au", "Au", "Au", "Au", "Au", "Au", "Au", "Au", "Au", "Au", "Au", "Au", "Au", "Au", "Au"], "cell": [[8.748961, 0.0, 0.0], [0.0, 8.748961, 0.0], [0.0, 0.874896, 22.723757]], "positions": [[0.779477, 8.974077, 17.664783], [2.192516, 2.739204, 18.176249], [0.733445, 5.04859, 18.967494], [2.192516, 7.470775, 19.727091], [0.748213, 1.172805, 20.417972], [2.192516, 3.598231, 20.998951], [0.714595, 6.003325, 21.738328], [2.192516, 8.417793, 22.442296], [0.742633, 1.255757, 0.385988], [2.192516, 3.700571, 1.037717], [0.734432, 6.101904, 1.799256], [2.192516, 8.51634, 2.440066], [0.733268, 2.250856, 3.07033], [2.192516, 4.690881, 3.883457], [0.732608, 7.037672, 4.585757], [2.192516, 0.748293, 5.132504], [2.192516, 6.556703, 17.015583], [0.713703, 2.249114, 15.763742], [2.192516, 4.600657, 15.089046], [0.752347, 7.067635, 14.525819], [2.192516, 0.687703, 13.877101], [0.73821, 3.090433, 13.03386], [2.192516, 5.590048, 12.389957], [0.738049, 8.050224, 11.778419], [2.192516, 1.678015, 10.964449], [0.735012, 4.112927, 10.35588], [2.192516, 6.616757, 9.722725], [0.732581, 9.037648, 8.90182], [2.192516, 2.634607, 8.177759], [0.734891, 5.105822, 7.677814], [2.192516, 7.478462, 7.00673], [0.731113, 3.128817, 5.765153], [3.605556, 8.974077, 17.664783], [5.015127, 2.539009, 18.275423], [3.651588, 5.04859, 18.967494], [5.122745, 7.439313, 19.699176], [3.636819, 1.172805, 20.417972], [5.115749, 3.599974, 20.992746], [3.670438, 6.003325, 21.738328], [5.123931, 8.413153, 22.431204], [3.6424, 1.255757, 0.385988], [5.117248, 3.700984, 1.042652], [3.6506, 6.101904, 1.799256], [5.108366, 8.530001, 2.412223], [3.651765, 2.250856, 3.07033], [5.108341, 4.694592, 3.879643], [3.652425, 7.037672, 4.585757], [5.109395, 0.744961, 5.128602], [5.010912, 6.688345, 16.949561], [3.67133, 2.249114, 15.763742], [5.104961, 4.622478, 15.048697], [3.632686, 7.067635, 14.525819], [5.10669, 0.673508, 13.859564], [3.646823, 3.090433, 13.03386], [5.113526, 5.60394, 12.380901], [3.646983, 8.050224, 11.778419], [5.110688, 1.678514, 10.97365], [3.650021, 4.112927, 10.35588], [5.109843, 6.61647, 9.723149], [3.652452, 9.037648, 8.90182], [5.108561, 2.636915, 8.1828], [3.650141, 5.105822, 7.677814], [5.109494, 7.476619, 7.01026], [3.65392, 3.128817, 5.765153], [6.566997, 8.939418, 17.667147], [8.118867, 2.539009, 18.275423], [6.566997, 4.708033, 18.128887], [8.011249, 7.439313, 19.699176], [6.566997, 1.17278, 20.383323], [8.018245, 3.599974, 20.992746], [6.566997, 5.974689, 21.678815], [8.010063, 8.413153, 22.431204], [6.566997, 1.266855, 0.355363], [8.016746, 3.700984, 1.042652], [6.566997, 6.107497, 1.811679], [8.025628, 8.530001, 2.412223], [6.566997, 2.242521, 3.06347], [8.025653, 4.694592, 3.879643], [6.566997, 7.047433, 4.586509], [8.024598, 0.744961, 5.128602], [8.123082, 6.688345, 16.949561], [6.566997, 2.209633, 15.775914], [8.029032, 4.622478, 15.048697], [6.566997, 7.074952, 14.579395], [8.027304, 0.673508, 13.859564], [6.566997, 3.091795, 13.04661], [8.020468, 5.60394, 12.380901], [6.566997, 8.046305, 11.785649], [8.023306, 1.678514, 10.97365], [6.566997, 4.107652, 10.357525], [8.024151, 6.61647, 9.723149], [6.566997, 9.039958, 8.898821], [8.025433, 2.636915, 8.1828], [6.566997, 5.104791, 7.677389], [8.024499, 7.476619, 7.01026], [6.566997, 3.129567, 5.764106]]}}, {"cell": "Σ9(221) tilt boundary with one Cl", "site": "in place of one Au, 0.9 Å from site 4, with like sites only 2.92 Å apart, 7 neighbours at 2.70–3.07 Å and the next at 3.34", "energy_from_the_grain_eV": -0.373, "k_mesh": [4, 4, 2], "energy_eV": -1251613.0798571098, "stress_GPa": [[1.2784, -0.0, -0.0], [-0.0, 0.32, 0.0576], [-0.0, 0.0576, -0.3108]], "total_site_moment_bohr_magnetons": 0.0, "start_made_by": "relaxation in the learned potential PET-OMat", "start_angstrom": {"symbols": ["Au", "Au", "Au", "Au", "Au", "Au", "Au", "Au", "Au", "Au", "Au", "Au", "Au", "Au", "Au", "Au", "Au", "Au", "Au", "Au", "Au", "Au", "Au", "Au", "Au", "Au", "Au", "Au", "Cl", "Au", "Au", "Au", "Au", "Au", "Au", "Au", "Au", "Au", "Au", "Au", "Au", "Au", "Au", "Au", "Au", "Au", "Au", "Au", "Au", "Au", "Au", "Au", "Au", "Au", "Au", "Au", "Au", "Au", "Au", "Au", "Au", "Au", "Au", "Au", "Au", "Au", "Au", "Au", "Au", "Au", "Au", "Au", "Au", "Au", "Au", "Au", "Au", "Au", "Au", "Au", "Au", "Au", "Au", "Au", "Au", "Au", "Au", "Au", "Au", "Au", "Au", "Au", "Au", "Au", "Au", "Au"], "cell": [[8.748961, 0.0, 0.0], [0.0, 8.748961, 0.0], [0.0, 0.874896, 22.723757]], "positions": [[0.734564, 8.970005, 17.640888], [2.192516, 2.673557, 18.181287], [0.734872, 5.02343, 18.884194], [2.192516, 7.472133, 19.69768], [0.732045, 1.187302, 20.349726], [2.192516, 3.612664, 20.960765], [0.732849, 6.023555, 21.719528], [2.192516, 8.454061, 22.401588], [0.730564, 1.288551, 0.328549], [2.192516, 3.71964, 1.018603], [0.733371, 6.133521, 1.777376], [2.192516, 8.547289, 2.369939], [0.733471, 2.26926, 3.035964], [2.192516, 4.735606, 3.847596], [0.722085, 7.07268, 4.570827], [2.192516, 0.746371, 5.041771], [2.192516, 6.589735, 16.995599], [0.729697, 2.235511, 15.761478], [2.192516, 4.598068, 15.103229], [0.730373, 7.055454, 14.57444], [2.192516, 0.651552, 13.9161], [0.729745, 3.089026, 13.047515], [2.192516, 5.543849, 12.410946], [0.739037, 7.998251, 11.821547], [2.192516, 1.631182, 11.042078], [0.753308, 4.043984, 10.339022], [2.192516, 6.501874, 9.735543], [0.693748, 8.895025, 9.050389], [2.192516, 1.964961, 7.733345], [0.727212, 5.087539, 7.695263], [2.192516, 7.4129, 6.986937], [0.688462, 3.224874, 5.700663], [3.650469, 8.970005, 17.640888], [5.109281, 2.672989, 18.188059], [3.650161, 5.02343, 18.884194], [5.109733, 7.473443, 19.701874], [3.652988, 1.187302, 20.349726], [5.110732, 3.614358, 20.96834], [3.652183, 6.023555, 21.719528], [5.111137, 8.454314, 22.417792], [3.654469, 1.288551, 0.328549], [5.1108, 3.719883, 1.027754], [3.651662, 6.133521, 1.777376], [5.111449, 8.559054, 2.407164], [3.651561, 2.26926, 3.035964], [5.124764, 4.736559, 3.852014], [3.662948, 7.07268, 4.570827], [5.097965, 0.782752, 5.125017], [5.104935, 6.586325, 17.00455], [3.655336, 2.235511, 15.761478], [5.110233, 4.603437, 15.104811], [3.65466, 7.055454, 14.57444], [5.108382, 0.671047, 13.874397], [3.655288, 3.089026, 13.047515], [5.113898, 5.580133, 12.42773], [3.645996, 7.998251, 11.821547], [5.111769, 1.672793, 10.986623], [3.631724, 4.043984, 10.339022], [5.131984, 6.559688, 9.750354], [3.691285, 8.895025, 9.050389], [5.111104, 2.672136, 8.203404], [3.65782, 5.087539, 7.695263], [5.106361, 7.517679, 7.013556], [3.696571, 3.224874, 5.700663], [6.566997, 8.968456, 17.642208], [8.024713, 2.672989, 18.188059], [6.566997, 5.024351, 18.888131], [8.024261, 7.473443, 19.701874], [6.566997, 1.187825, 20.355243], [8.023262, 3.614358, 20.96834], [6.566997, 6.02595, 21.726933], [8.022857, 8.454314, 22.417792], [6.566997, 1.28715, 0.343345], [8.023194, 3.719883, 1.027754], [6.566997, 6.139092, 1.794324], [8.022545, 8.559054, 2.407164], [6.566997, 2.271188, 3.060571], [8.00923, 4.736559, 3.852014], [6.566997, 7.084932, 4.598055], [8.036029, 0.782752, 5.125017], [8.029059, 6.586325, 17.00455], [6.566997, 2.233854, 15.764113], [8.02376, 4.603437, 15.104811], [6.566997, 7.084794, 14.604136], [8.025612, 0.671047, 13.874397], [6.566997, 3.093832, 13.051052], [8.020096, 5.580133, 12.42773], [6.566997, 8.030351, 11.810715], [8.022224, 1.672793, 10.986623], [6.566997, 4.113112, 10.367106], [8.00201, 6.559688, 9.750354], [6.566997, 9.060302, 8.901703], [8.02289, 2.672136, 8.203404], [6.566997, 5.133566, 7.658556], [8.027633, 7.517679, 7.013556], [6.566997, 3.138375, 5.776803]]}, "relaxed_by_dft_angstrom": {"symbols": ["Au", "Au", "Au", "Au", "Au", "Au", "Au", "Au", "Au", "Au", "Au", "Au", "Au", "Au", "Au", "Au", "Au", "Au", "Au", "Au", "Au", "Au", "Au", "Au", "Au", "Au", "Au", "Au", "Cl", "Au", "Au", "Au", "Au", "Au", "Au", "Au", "Au", "Au", "Au", "Au", "Au", "Au", "Au", "Au", "Au", "Au", "Au", "Au", "Au", "Au", "Au", "Au", "Au", "Au", "Au", "Au", "Au", "Au", "Au", "Au", "Au", "Au", "Au", "Au", "Au", "Au", "Au", "Au", "Au", "Au", "Au", "Au", "Au", "Au", "Au", "Au", "Au", "Au", "Au", "Au", "Au", "Au", "Au", "Au", "Au", "Au", "Au", "Au", "Au", "Au", "Au", "Au", "Au", "Au", "Au", "Au"], "cell": [[8.748961, 0.0, 0.0], [0.0, 8.748961, 0.0], [0.0, 0.874896, 22.723757]], "positions": [[0.73456, 8.974107, 17.643117], [2.192516, 2.676328, 18.187888], [0.735257, 5.026592, 18.887534], [2.192516, 7.474064, 19.701261], [0.732573, 1.187082, 20.35559], [2.192516, 3.613155, 20.963085], [0.732307, 6.024177, 21.721519], [2.192516, 8.454966, 22.407376], [0.731082, 1.293414, 0.33184], [2.192516, 3.720256, 1.02182], [0.733282, 6.132494, 1.774993], [2.192516, 8.549435, 2.369593], [0.734046, 2.269682, 3.043848], [2.192516, 4.732326, 3.847881], [0.718841, 7.063646, 4.565605], [2.192516, 0.72949, 5.035704], [2.192516, 6.592522, 16.998723], [0.730544, 2.242641, 15.765743], [2.192516, 4.603797, 15.100052], [0.728216, 7.054655, 14.576791], [2.192516, 0.652539, 13.923575], [0.735642, 3.084875, 13.049182], [2.192516, 5.557311, 12.413978], [0.740349, 8.009182, 11.825551], [2.192516, 1.63914, 11.019514], [0.759209, 4.047026, 10.353083], [2.192516, 6.51974, 9.740093], [0.680379, 8.888923, 9.057326], [2.192516, 1.910444, 7.681667], [0.73592, 5.07744, 7.717731], [2.192516, 7.390935, 6.980712], [0.673915, 3.243174, 5.701137], [3.650473, 8.974107, 17.643117], [5.108876, 2.678018, 18.185785], [3.649776, 5.026592, 18.887534], [5.108768, 7.474581, 19.700377], [3.65246, 1.187082, 20.35559], [5.111353, 3.615518, 20.96326], [3.652726, 6.024177, 21.721519], [5.11174, 8.455455, 22.412653], [3.653951, 1.293414, 0.33184], [5.110542, 3.714748, 1.024004], [3.651751, 6.132494, 1.774993], [5.11053, 8.559188, 2.402541], [3.650986, 2.269682, 3.043848], [5.132361, 4.736838, 3.836915], [3.666192, 7.063646, 4.565605], [5.093652, 0.777266, 5.12642], [5.101565, 6.5889, 17.002655], [3.654489, 2.242641, 15.765743], [5.114778, 4.603144, 15.102163], [3.656817, 7.054655, 14.576791], [5.105377, 0.670565, 13.872726], [3.64939, 3.084875, 13.049182], [5.11246, 5.584277, 12.431214], [3.644683, 8.009182, 11.825551], [5.110877, 1.674236, 10.983564], [3.625823, 4.047026, 10.353083], [5.133563, 6.560103, 9.754369], [3.704654, 8.888923, 9.057326], [5.116724, 2.683338, 8.21644], [3.649113, 5.07744, 7.717731], [5.10674, 7.501525, 7.010068], [3.711118, 3.243174, 5.701137], [6.566997, 8.968349, 17.642101], [8.025117, 2.678018, 18.185785], [6.566997, 5.030057, 18.883159], [8.025225, 7.474581, 19.700377], [6.566997, 1.191459, 20.350888], [8.022641, 3.615518, 20.96326], [6.566997, 6.025382, 21.724574], [8.022254, 8.455455, 22.412653], [6.566997, 1.287867, 0.34004], [8.023452, 3.714748, 1.024004], [6.566997, 6.137682, 1.77862], [8.023464, 8.559188, 2.402541], [6.566997, 2.26598, 3.06053], [8.001633, 4.736838, 3.836915], [6.566997, 7.091538, 4.58376], [8.040342, 0.777266, 5.12642], [8.032429, 6.5889, 17.002655], [6.566997, 2.228576, 15.764181], [8.019216, 4.603144, 15.102163], [6.566997, 7.089291, 14.605249], [8.028616, 0.670565, 13.872726], [6.566997, 3.084499, 13.05127], [8.021534, 5.584277, 12.431214], [6.566997, 8.032155, 11.810878], [8.023116, 1.674236, 10.983564], [6.566997, 4.115198, 10.384868], [8.000431, 6.560103, 9.754369], [6.566997, 9.067046, 8.883833], [8.01727, 2.683338, 8.21644], [6.566997, 5.130997, 7.662045], [8.027254, 7.501525, 7.010068], [6.566997, 3.125548, 5.777205]]}}, {"cell": "Σ9(221) tilt boundary with one Cl", "site": "interstitial, with like sites only 2.91 Å apart, 3 neighbours at 2.54–2.62 Å and the next at 2.89", "energy_from_the_grain_eV": -0.136, "k_mesh": [4, 4, 2], "energy_eV": -1264776.1404817456, "stress_GPa": [[-0.0357, -0.0, -0.0], [-0.0, -0.8104, 0.2087], [-0.0, 0.2087, -2.2037]], "total_site_moment_bohr_magnetons": 0.0, "start_made_by": "relaxation in the learned potential PET-OMat", "start_angstrom": {"symbols": ["Au", "Au", "Au", "Au", "Au", "Au", "Au", "Au", "Au", "Au", "Au", "Au", "Au", "Au", "Au", "Au", "Au", "Au", "Au", "Au", "Au", "Au", "Au", "Au", "Au", "Au", "Au", "Au", "Au", "Au", "Au", "Au", "Au", "Au", "Au", "Au", "Au", "Au", "Au", "Au", "Au", "Au", "Au", "Au", "Au", "Au", "Au", "Au", "Au", "Au", "Au", "Au", "Au", "Au", "Au", "Au", "Au", "Au", "Au", "Au", "Au", "Au", "Au", "Au", "Au", "Au", "Au", "Au", "Au", "Au", "Au", "Au", "Au", "Au", "Au", "Au", "Au", "Au", "Au", "Au", "Au", "Au", "Au", "Au", "Au", "Au", "Au", "Au", "Au", "Au", "Au", "Au", "Au", "Au", "Au", "Au", "Cl"], "cell": [[8.748961, 0.0, 0.0], [0.0, 8.748961, 0.0], [0.0, 0.874896, 22.723757]], "positions": [[0.729231, 8.822606, 17.461908], [2.086342, 2.408948, 18.434951], [0.733777, 4.867688, 18.916924], [2.113561, 7.357033, 19.742994], [0.703202, 0.998726, 20.385946], [2.163431, 3.499651, 21.111356], [0.729601, 5.908068, 21.745823], [2.178771, 8.365201, 22.471856], [0.725191, 1.176058, 0.381019], [2.184562, 3.644064, 1.093828], [0.728895, 6.049922, 1.799632], [2.18872, 8.481166, 2.440749], [0.726846, 2.210936, 3.0671], [2.190498, 4.676927, 3.886953], [0.73162, 7.026136, 4.566791], [2.191961, 0.744266, 5.112311], [2.214482, 6.42808, 16.987496], [0.755491, 2.360725, 15.798515], [2.091399, 4.684952, 14.798004], [0.721275, 7.238151, 14.677922], [2.13953, 0.709256, 13.644294], [0.724771, 3.102897, 12.943557], [2.183685, 5.64157, 12.229135], [0.701307, 8.040402, 11.751923], [2.198571, 1.692281, 10.893471], [0.72612, 4.122021, 10.270401], [2.188123, 6.634491, 9.626985], [0.735276, 9.055794, 8.84728], [2.192, 2.654461, 8.142391], [0.730156, 5.123686, 7.607679], [2.188315, 7.492628, 6.965919], [0.735052, 3.11718, 5.747651], [3.653546, 8.751173, 17.903865], [5.22075, 2.408948, 18.434951], [3.653546, 5.014849, 19.246919], [5.19353, 7.357033, 19.742994], [3.653546, 1.082818, 20.494234], [5.14366, 3.499651, 21.111356], [3.653546, 5.979843, 21.842941], [5.128321, 8.365201, 22.471856], [3.653546, 1.199317, 0.424322], [5.12253, 3.644064, 1.093828], [3.653546, 6.061177, 1.820013], [5.118372, 8.481166, 2.440749], [3.653546, 2.212626, 3.076156], [5.116594, 4.676927, 3.886953], [3.653546, 7.024925, 4.569633], [5.11513, 0.744266, 5.112311], [5.092609, 6.42808, 16.987496], [3.653546, 3.895274, 16.80788], [5.215692, 4.684952, 14.798004], [3.653546, 7.045303, 14.419701], [5.167562, 0.709256, 13.644294], [3.653546, 3.148653, 12.923952], [5.123406, 5.64157, 12.229135], [3.653546, 8.051248, 11.659068], [5.108521, 1.692281, 10.893471], [3.653546, 4.138687, 10.214726], [5.118969, 6.634491, 9.626985], [3.653546, 9.061107, 8.819671], [5.115091, 2.654461, 8.142391], [3.653546, 5.131169, 7.558888], [5.118777, 7.492628, 6.965919], [3.653546, 3.107519, 5.74159], [6.57786, 8.822606, 17.461908], [8.028026, 2.47669, 18.201882], [6.573314, 4.867688, 18.916924], [8.028026, 7.328104, 19.664867], [6.60389, 0.998726, 20.385946], [8.028026, 3.457384, 20.991323], [6.577491, 5.908068, 21.745823], [8.028026, 8.321317, 22.429567], [6.5819, 1.176058, 0.381019], [8.028026, 3.628785, 1.035586], [6.578196, 6.049922, 1.799632], [8.028026, 8.477359, 2.41822], [6.580245, 2.210936, 3.0671], [8.028026, 4.670286, 3.876818], [6.575471, 7.026136, 4.566791], [8.028026, 0.737211, 5.115919], [8.028026, 6.399749, 17.026206], [6.551601, 2.360725, 15.798515], [8.028026, 4.646322, 14.953909], [6.585816, 7.238151, 14.677922], [8.028026, 0.780936, 13.900399], [6.582321, 3.102897, 12.943557], [8.028026, 5.622908, 12.343568], [6.605784, 8.040402, 11.751923], [8.028026, 1.673765, 10.916405], [6.580972, 4.122021, 10.270401], [8.028026, 6.634643, 9.687527], [6.571815, 9.055794, 8.84728], [8.028026, 2.651483, 8.149922], [6.576935, 5.123686, 7.607679], [8.028026, 7.487508, 6.985035], [6.57204, 3.11718, 5.747651], [3.653546, 10.010663, 15.718918]]}, "relaxed_by_dft_angstrom": {"symbols": ["Au", "Au", "Au", "Au", "Au", "Au", "Au", "Au", "Au", "Au", "Au", "Au", "Au", "Au", "Au", "Au", "Au", "Au", "Au", "Au", "Au", "Au", "Au", "Au", "Au", "Au", "Au", "Au", "Au", "Au", "Au", "Au", "Au", "Au", "Au", "Au", "Au", "Au", "Au", "Au", "Au", "Au", "Au", "Au", "Au", "Au", "Au", "Au", "Au", "Au", "Au", "Au", "Au", "Au", "Au", "Au", "Au", "Au", "Au", "Au", "Au", "Au", "Au", "Au", "Au", "Au", "Au", "Au", "Au", "Au", "Au", "Au", "Au", "Au", "Au", "Au", "Au", "Au", "Au", "Au", "Au", "Au", "Au", "Au", "Au", "Au", "Au", "Au", "Au", "Au", "Au", "Au", "Au", "Au", "Au", "Au", "Cl"], "cell": [[8.748961, 0.0, 0.0], [0.0, 8.748961, 0.0], [0.0, 0.874896, 22.723757]], "positions": [[0.723417, 8.831133, 17.485211], [2.068157, 2.422497, 18.422167], [0.73406, 4.890977, 18.922018], [2.121554, 7.369308, 19.739752], [0.703205, 1.012463, 20.408044], [2.170876, 3.50093, 21.089839], [0.734282, 5.917036, 21.750522], [2.186184, 8.360747, 22.474763], [0.727623, 1.183275, 0.3834], [2.189152, 3.639804, 1.082168], [0.731659, 6.042378, 1.811237], [2.190074, 8.476095, 2.439906], [0.729204, 2.201787, 3.064768], [2.192472, 4.66569, 3.888825], [0.732492, 7.010854, 4.570847], [2.193422, 0.733441, 5.112628], [2.207971, 6.442628, 16.982334], [0.749718, 2.343966, 15.803875], [2.067279, 4.680287, 14.805637], [0.718896, 7.232641, 14.660824], [2.113647, 0.710724, 13.623068], [0.725005, 3.107985, 12.940663], [2.179942, 5.645951, 12.235939], [0.697995, 8.044153, 11.729812], [2.204571, 1.700407, 10.88985], [0.72706, 4.127929, 10.274645], [2.19005, 6.636578, 9.629645], [0.73457, 9.054179, 8.844717], [2.194396, 2.656738, 8.149744], [0.731007, 5.111597, 7.606244], [2.187424, 7.487285, 6.968096], [0.738655, 3.1005, 5.74445], [3.653546, 8.777646, 17.900774], [5.238934, 2.422497, 18.422167], [3.653546, 5.026357, 19.220733], [5.185538, 7.369308, 19.739752], [3.653546, 1.089604, 20.487062], [5.136216, 3.50093, 21.089839], [3.653546, 5.975128, 21.832325], [5.120907, 8.360747, 22.474763], [3.653546, 1.195991, 0.420465], [5.11794, 3.639804, 1.082168], [3.653546, 6.053354, 1.830256], [5.117017, 8.476095, 2.439906], [3.653546, 2.208156, 3.076319], [5.114619, 4.66569, 3.888825], [3.653546, 7.01511, 4.57661], [5.11367, 0.733441, 5.112628], [5.09912, 6.442628, 16.982334], [3.653546, 3.892292, 16.809523], [5.239812, 4.680287, 14.805637], [3.653546, 7.02667, 14.422857], [5.193444, 0.710724, 13.623068], [3.653546, 3.150937, 12.946672], [5.127149, 5.645951, 12.235939], [3.653546, 8.053269, 11.675833], [5.102521, 1.700407, 10.88985], [3.653546, 4.147235, 10.234779], [5.117041, 6.636578, 9.629645], [3.653546, 9.057415, 8.821475], [5.112696, 2.656738, 8.149744], [3.653546, 5.126224, 7.569761], [5.119668, 7.487285, 6.968096], [3.653546, 3.099083, 5.745516], [6.583675, 8.831133, 17.485211], [8.028026, 2.499755, 18.214454], [6.573031, 4.890977, 18.922018], [8.028026, 7.343323, 19.677779], [6.603886, 1.012463, 20.408044], [8.028026, 3.481949, 20.995769], [6.57281, 5.917036, 21.750522], [8.028026, 8.323209, 22.446962], [6.579468, 1.183275, 0.3834], [8.028026, 3.630982, 1.033618], [6.575432, 6.042378, 1.811237], [8.028026, 8.47031, 2.421029], [6.577887, 2.201787, 3.064768], [8.028026, 4.652139, 3.877366], [6.5746, 7.010854, 4.570847], [8.028026, 0.724526, 5.12059], [8.028026, 6.415374, 17.026469], [6.557374, 2.343966, 15.803875], [8.028026, 4.640704, 14.968336], [6.588196, 7.232641, 14.660824], [8.028026, 0.78155, 13.887656], [6.582086, 3.107985, 12.940663], [8.028026, 5.62791, 12.350444], [6.609097, 8.044153, 11.729812], [8.028026, 1.688234, 10.905865], [6.580031, 4.127929, 10.274645], [8.028026, 6.625828, 9.6803], [6.572522, 9.054179, 8.844717], [8.028026, 2.643956, 8.14176], [6.576085, 5.111597, 7.606244], [8.028026, 7.470641, 6.983374], [6.568436, 3.1005, 5.74445], [3.653546, 9.983953, 15.671153]]}}, {"cell": "clean Σ11(113) tilt boundary", "k_mesh": [4, 4, 2], "energy_eV": -1263695.1050534805, "stress_GPa": [[1.6013, 0.0228, -0.0602], [0.0228, 1.009, -0.0839], [-0.0602, -0.0839, 0.1366]], "total_site_moment_bohr_magnetons": 0.0, "start_made_by": "relaxation in the learned potential PET-OMat", "start_angstrom": {"symbols": ["Au", "Au", "Au", "Au", "Au", "Au", "Au", "Au", "Au", "Au", "Au", "Au", "Au", "Au", "Au", "Au", "Au", "Au", "Au", "Au", "Au", "Au", "Au", "Au", "Au", "Au", "Au", "Au", "Au", "Au", "Au", "Au", "Au", "Au", "Au", "Au", "Au", "Au", "Au", "Au", "Au", "Au", "Au", "Au", "Au", "Au", "Au", "Au", "Au", "Au", "Au", "Au", "Au", "Au", "Au", "Au", "Au", "Au", "Au", "Au", "Au", "Au", "Au", "Au", "Au", "Au", "Au", "Au", "Au", "Au", "Au", "Au", "Au", "Au", "Au", "Au", "Au", "Au", "Au", "Au", "Au", "Au", "Au", "Au", "Au", "Au", "Au", "Au", "Au", "Au", "Au", "Au", "Au", "Au", "Au", "Au"], "cell": [[8.748961, 0.0, -0.0], [0.0, 9.672341, 0.0], [-1.45816, 0.322411, 20.203903]], "positions": [[1.474496, 0.889188, 15.903014], [1.472455, 3.501271, 17.052538], [0.012107, 1.27836, 18.371809], [0.009896, 3.880504, 19.562474], [2.925532, 1.340649, 0.649553], [2.923322, 3.942793, 1.840217], [1.462973, 1.719882, 3.159488], [1.460933, 4.331966, 4.309012], [0.013176, 3.117841, 14.535569], [1.46879, 0.89803, 13.159774], [1.469209, 3.515287, 12.022887], [0.009664, 1.307419, 10.686783], [2.925765, 3.913735, 9.525243], [1.46622, 1.705866, 8.18914], [1.466639, 4.323123, 7.052253], [2.922253, 2.103312, 5.676458], [2.932656, 5.725358, 15.903014], [2.930615, 8.337442, 17.052538], [1.470267, 6.114531, 18.371809], [1.468057, 8.716675, 19.562474], [4.383692, 6.17682, 0.649553], [4.381482, 8.778964, 1.840217], [2.921134, 6.556053, 3.159488], [2.919093, 9.168136, 4.309012], [1.471336, 7.954012, 14.535569], [2.92695, 5.734201, 13.159774], [2.927369, 8.351458, 12.022887], [1.467824, 6.143589, 10.686783], [4.383925, 8.749905, 9.525243], [2.92438, 6.542037, 8.18914], [2.924799, 9.159294, 7.052253], [4.380413, 6.939483, 5.676458], [4.390816, 0.889188, 15.903014], [4.388776, 3.501271, 17.052538], [2.928428, 1.27836, 18.371809], [2.926217, 3.880504, 19.562474], [5.841853, 1.340649, 0.649553], [5.839642, 3.942793, 1.840217], [4.379294, 1.719882, 3.159488], [4.377253, 4.331966, 4.309012], [2.929496, 3.117841, 14.535569], [4.38511, 0.89803, 13.159774], [4.385529, 3.515287, 12.022887], [2.925984, 1.307419, 10.686783], [5.842086, 3.913735, 9.525243], [4.382541, 1.705866, 8.18914], [4.382959, 4.323123, 7.052253], [5.838574, 2.103312, 5.676458], [5.848977, 5.725358, 15.903014], [5.846936, 8.337442, 17.052538], [4.386588, 6.114531, 18.371809], [4.384377, 8.716675, 19.562474], [7.300013, 6.17682, 0.649553], [7.297802, 8.778964, 1.840217], [5.837454, 6.556053, 3.159488], [5.835413, 9.168136, 4.309012], [4.387656, 7.954012, 14.535569], [5.84327, 5.734201, 13.159774], [5.843689, 8.351458, 12.022887], [4.384144, 6.143589, 10.686783], [7.300246, 8.749905, 9.525243], [5.840701, 6.542037, 8.18914], [5.84112, 9.159294, 7.052253], [7.296734, 6.939483, 5.676458], [7.307137, 0.889188, 15.903014], [7.305096, 3.501271, 17.052538], [5.844748, 1.27836, 18.371809], [5.842537, 3.880504, 19.562474], [0.009212, 1.340649, 0.649553], [0.007001, 3.942793, 1.840217], [7.295614, 1.719882, 3.159488], [7.293574, 4.331966, 4.309012], [5.845817, 3.117841, 14.535569], [7.301431, 0.89803, 13.159774], [7.30185, 3.515287, 12.022887], [5.842305, 1.307419, 10.686783], [0.009445, 3.913735, 9.525243], [7.298861, 1.705866, 8.18914], [7.29928, 4.323123, 7.052253], [0.005933, 2.103312, 5.676458], [0.016336, 5.725358, 15.903014], [0.014295, 8.337442, 17.052538], [7.302908, 6.114531, 18.371809], [7.300698, 8.716675, 19.562474], [1.467372, 6.17682, 0.649553], [1.465161, 8.778964, 1.840217], [0.004813, 6.556053, 3.159488], [0.002772, 9.168136, 4.309012], [7.303977, 7.954012, 14.535569], [0.010629, 5.734201, 13.159774], [0.011048, 8.351458, 12.022887], [7.300465, 6.143589, 10.686783], [1.467605, 8.749905, 9.525243], [0.00806, 6.542037, 8.18914], [0.008479, 9.159294, 7.052253], [1.464093, 6.939483, 5.676458]]}, "relaxed_by_dft_angstrom": {"symbols": ["Au", "Au", "Au", "Au", "Au", "Au", "Au", "Au", "Au", "Au", "Au", "Au", "Au", "Au", "Au", "Au", "Au", "Au", "Au", "Au", "Au", "Au", "Au", "Au", "Au", "Au", "Au", "Au", "Au", "Au", "Au", "Au", "Au", "Au", "Au", "Au", "Au", "Au", "Au", "Au", "Au", "Au", "Au", "Au", "Au", "Au", "Au", "Au", "Au", "Au", "Au", "Au", "Au", "Au", "Au", "Au", "Au", "Au", "Au", "Au", "Au", "Au", "Au", "Au", "Au", "Au", "Au", "Au", "Au", "Au", "Au", "Au", "Au", "Au", "Au", "Au", "Au", "Au", "Au", "Au", "Au", "Au", "Au", "Au", "Au", "Au", "Au", "Au", "Au", "Au", "Au", "Au", "Au", "Au", "Au", "Au"], "cell": [[8.748961, 0.0, 0.0], [0.0, 9.672341, 0.0], [-1.45816, 0.322411, 20.203903]], "positions": [[1.462733, 0.82337, 15.901835], [1.465332, 3.448402, 17.048125], [0.008065, 1.247848, 18.374719], [0.009498, 3.867455, 19.557189], [2.92593, 1.353698, 0.654838], [2.927363, 3.973306, 1.837307], [1.470097, 1.772751, 3.163901], [1.472696, 4.397784, 4.310191], [0.010022, 3.039723, 14.536268], [1.473554, 0.843399, 13.15572], [1.470501, 3.47619, 12.028495], [0.010741, 1.298794, 10.679949], [2.924688, 3.92236, 9.532078], [1.464928, 1.744964, 8.183531], [1.461875, 4.377754, 7.056307], [2.925407, 2.181431, 5.675758], [2.920893, 5.65954, 15.901835], [2.923492, 8.284573, 17.048125], [1.466226, 6.084018, 18.374719], [1.467659, 8.703626, 19.557189], [4.384091, 6.189869, 0.654838], [4.385524, 8.809476, 1.837307], [2.928257, 6.608922, 3.163901], [2.930856, 9.233954, 4.310191], [1.468182, 7.875893, 14.536268], [2.931714, 5.67957, 13.15572], [2.928662, 8.31236, 12.028495], [1.468901, 6.134964, 10.679949], [4.382848, 8.75853, 9.532078], [2.923088, 6.581134, 8.183531], [2.920035, 9.213925, 7.056307], [4.383567, 7.017601, 5.675758], [4.379053, 0.82337, 15.901835], [4.381652, 3.448402, 17.048125], [2.924386, 1.247848, 18.374719], [2.925819, 3.867455, 19.557189], [5.842251, 1.353698, 0.654838], [5.843684, 3.973306, 1.837307], [4.386417, 1.772751, 3.163901], [4.389017, 4.397784, 4.310191], [2.926343, 3.039723, 14.536268], [4.389874, 0.843399, 13.15572], [4.386822, 3.47619, 12.028495], [2.927061, 1.298794, 10.679949], [5.841008, 3.92236, 9.532078], [4.381248, 1.744964, 8.183531], [4.378195, 4.377754, 7.056307], [5.841727, 2.181431, 5.675758], [5.837213, 5.65954, 15.901835], [5.839812, 8.284573, 17.048125], [4.382546, 6.084018, 18.374719], [4.383979, 8.703626, 19.557189], [7.300411, 6.189869, 0.654838], [7.301844, 8.809476, 1.837307], [5.844578, 6.608922, 3.163901], [5.847177, 9.233954, 4.310191], [4.384503, 7.875893, 14.536268], [5.848035, 5.67957, 13.15572], [5.844982, 8.31236, 12.028495], [4.385221, 6.134964, 10.679949], [7.299168, 8.75853, 9.532078], [5.839408, 6.581134, 8.183531], [5.836355, 9.213925, 7.056307], [7.299887, 7.017601, 5.675758], [7.295373, 0.82337, 15.901835], [7.297973, 3.448402, 17.048125], [5.840706, 1.247848, 18.374719], [5.842139, 3.867455, 19.557189], [0.00961, 1.353698, 0.654838], [0.011043, 3.973306, 1.837307], [7.302738, 1.772751, 3.163901], [7.305337, 4.397784, 4.310191], [5.842663, 3.039723, 14.536268], [7.306195, 0.843399, 13.15572], [7.303142, 3.47619, 12.028495], [5.843382, 1.298794, 10.679949], [0.008368, 3.92236, 9.532078], [7.297568, 1.744964, 8.183531], [7.294516, 4.377754, 7.056307], [0.009086, 2.181431, 5.675758], [0.004572, 5.65954, 15.901835], [0.007172, 8.284573, 17.048125], [7.298866, 6.084018, 18.374719], [7.300299, 8.703626, 19.557189], [1.46777, 6.189869, 0.654838], [1.469203, 8.809476, 1.837307], [0.011937, 6.608922, 3.163901], [0.014536, 9.233954, 4.310191], [7.300823, 7.875893, 14.536268], [0.015394, 5.67957, 13.15572], [0.012341, 8.31236, 12.028495], [7.301542, 6.134964, 10.679949], [1.466528, 8.75853, 9.532078], [0.006767, 6.581134, 8.183531], [0.003715, 9.213925, 7.056307], [1.467247, 7.017601, 5.675758]]}}, {"cell": "Σ11(113) tilt boundary with one Cl", "site": "in place of one Au, 0.6 Å from site 1, with like sites only 2.75 Å apart, 11 neighbours at 2.52–3.30 Å and the next at 3.72", "energy_from_the_grain_eV": -0.367, "k_mesh": [4, 4, 2], "energy_eV": -1251614.5362978599, "stress_GPa": [[0.9074, -0.0021, -0.021], [-0.0021, 0.3257, 0.0138], [-0.021, 0.0138, -0.1427]], "total_site_moment_bohr_magnetons": 0.0, "start_made_by": "relaxation in the learned potential PET-OMat", "start_angstrom": {"symbols": ["Au", "Au", "Au", "Au", "Au", "Au", "Au", "Au", "Au", "Au", "Au", "Au", "Au", "Au", "Au", "Au", "Au", "Au", "Au", "Au", "Au", "Au", "Au", "Au", "Au", "Au", "Au", "Au", "Au", "Au", "Au", "Au", "Au", "Au", "Au", "Au", "Au", "Au", "Au", "Au", "Au", "Au", "Au", "Au", "Au", "Au", "Au", "Au", "Au", "Au", "Au", "Au", "Au", "Au", "Au", "Au", "Au", "Au", "Au", "Au", "Au", "Au", "Au", "Au", "Au", "Au", "Au", "Au", "Au", "Au", "Au", "Cl", "Au", "Au", "Au", "Au", "Au", "Au", "Au", "Au", "Au", "Au", "Au", "Au", "Au", "Au", "Au", "Au", "Au", "Au", "Au", "Au", "Au", "Au", "Au", "Au"], "cell": [[8.748961, 0.0, 0.0], [0.0, 9.672341, 0.0], [-1.45816, 0.322411, 20.203903]], "positions": [[1.458338, 0.792303, 15.908836], [1.464396, 3.426018, 17.023049], [0.004224, 1.250464, 18.376059], [0.01319, 3.883293, 19.537897], [2.928343, 1.416023, 0.637925], [2.931975, 4.033126, 1.809535], [1.459401, 1.877532, 3.162856], [1.507967, 4.486387, 4.275047], [0.001715, 2.996502, 14.545932], [1.476213, 0.796326, 13.166175], [1.471282, 3.433971, 12.046329], [0.012615, 1.219789, 10.709567], [2.926713, 3.894075, 9.536194], [1.470818, 1.728771, 8.214051], [1.458028, 4.355462, 7.039907], [2.928875, 2.245028, 5.669204], [2.914729, 5.635469, 15.901648], [2.923054, 8.26679, 17.045789], [1.464559, 6.080602, 18.363467], [1.46932, 8.719937, 19.539129], [4.383447, 6.222532, 0.630439], [4.373595, 8.902618, 1.799881], [2.933782, 6.714294, 3.134792], [2.938475, 9.32806, 4.29743], [1.465038, 7.840517, 14.535701], [2.932935, 5.646046, 13.156551], [2.928436, 8.270781, 12.024694], [1.47481, 6.100762, 10.667118], [4.373726, 8.711026, 9.533669], [2.923264, 6.556226, 8.155023], [2.919569, 9.225267, 7.047113], [4.384305, 7.04594, 5.651133], [4.37458, 0.800131, 15.911497], [4.380105, 3.435172, 17.056926], [2.927293, 1.2509, 18.375359], [2.925699, 3.884181, 19.537048], [5.854029, 1.413617, 0.66843], [5.861298, 4.047299, 1.871299], [4.407629, 1.877505, 3.161776], [4.368605, 4.48598, 4.276215], [2.928272, 3.009389, 14.530498], [4.387572, 0.794544, 13.167818], [4.388993, 3.43209, 12.04771], [2.928199, 1.268469, 10.695508], [5.813346, 3.859991, 9.589369], [4.378149, 1.72853, 8.21435], [4.380552, 4.355559, 7.041447], [5.815273, 2.133718, 5.718922], [5.830668, 5.631977, 15.895737], [5.836388, 8.267353, 17.046536], [4.387238, 6.088129, 18.369766], [4.388623, 8.726953, 19.54888], [7.302715, 6.213819, 0.659198], [7.306445, 8.869316, 1.811955], [5.816616, 6.730881, 3.105353], [5.83597, 9.34329, 4.270434], [4.380848, 7.839694, 14.537007], [5.850444, 5.632921, 13.148539], [5.844878, 8.251416, 12.029337], [4.382871, 6.100135, 10.667745], [7.300206, 8.655917, 9.526472], [5.854088, 6.521469, 8.131536], [5.776542, 9.193772, 7.072158], [7.30203, 7.32417, 5.641926], [7.287679, 0.796851, 15.917576], [7.292423, 3.437252, 17.062515], [5.83932, 1.258964, 18.387034], [5.843013, 3.891604, 19.579756], [0.002872, 1.41342, 0.668737], [0.000621, 4.047132, 1.872008], [7.307771, 1.914524, 3.205104], [7.312598, 4.747143, 4.765649], [5.840822, 3.00038, 14.557634], [7.305483, 0.779588, 13.177192], [7.302446, 3.408542, 12.055134], [5.843103, 1.218254, 10.709408], [0.039899, 3.861207, 9.587522], [7.299892, 1.597556, 8.245535], [7.293255, 4.194257, 7.242282], [0.041502, 2.132705, 5.718393], [0.000477, 5.631422, 15.893803], [0.003398, 8.263824, 17.045115], [7.293983, 6.088396, 18.36832], [7.299052, 8.726104, 19.548065], [1.472657, 6.221709, 0.630076], [1.490169, 8.902733, 1.800071], [0.04995, 6.730697, 3.10422], [0.040684, 9.341991, 4.270386], [7.29735, 7.829936, 14.539535], [0.014264, 5.632957, 13.14664], [0.012114, 8.251856, 12.028452], [7.30246, 6.063511, 10.663008], [1.477208, 8.712165, 9.533883], [-0.006377, 6.520484, 8.131477], [0.063224, 9.192835, 7.072085], [1.469666, 7.045387, 5.650542]]}, "relaxed_by_dft_angstrom": {"symbols": ["Au", "Au", "Au", "Au", "Au", "Au", "Au", "Au", "Au", "Au", "Au", "Au", "Au", "Au", "Au", "Au", "Au", "Au", "Au", "Au", "Au", "Au", "Au", "Au", "Au", "Au", "Au", "Au", "Au", "Au", "Au", "Au", "Au", "Au", "Au", "Au", "Au", "Au", "Au", "Au", "Au", "Au", "Au", "Au", "Au", "Au", "Au", "Au", "Au", "Au", "Au", "Au", "Au", "Au", "Au", "Au", "Au", "Au", "Au", "Au", "Au", "Au", "Au", "Au", "Au", "Au", "Au", "Au", "Au", "Au", "Au", "Cl", "Au", "Au", "Au", "Au", "Au", "Au", "Au", "Au", "Au", "Au", "Au", "Au", "Au", "Au", "Au", "Au", "Au", "Au", "Au", "Au", "Au", "Au", "Au", "Au"], "cell": [[8.748961, 0.0, 0.0], [0.0, 9.672341, 0.0], [-1.45816, 0.322411, 20.203903]], "positions": [[1.463161, 0.799957, 15.922017], [1.467468, 3.435915, 17.031366], [0.006132, 1.261136, 18.386239], [0.01496, 3.892657, 19.543481], [2.929684, 1.421544, 0.655266], [2.930406, 4.032731, 1.819208], [1.45353, 1.868171, 3.168044], [1.499924, 4.473561, 4.280656], [0.002379, 2.999269, 14.546798], [1.473527, 0.788483, 13.178165], [1.463697, 3.424023, 12.043249], [0.011609, 1.236099, 10.710443], [2.926376, 3.890475, 9.539796], [1.470508, 1.735921, 8.216007], [1.46842, 4.354762, 7.038987], [2.927586, 2.221095, 5.67782], [2.921582, 5.636781, 15.893845], [2.925688, 8.271598, 17.039014], [1.467166, 6.088943, 18.358687], [1.467325, 8.723759, 19.535903], [4.383958, 6.222536, 0.624433], [4.372114, 8.896029, 1.797942], [2.929515, 6.700888, 3.13621], [2.932217, 9.314606, 4.296362], [1.467441, 7.832267, 14.534701], [2.929971, 5.630051, 13.147854], [2.927365, 8.265968, 12.030105], [1.471676, 6.099789, 10.66843], [4.379705, 8.718041, 9.537548], [2.926255, 6.559502, 8.161998], [2.925409, 9.219904, 7.053772], [4.381957, 7.030985, 5.653566], [4.380413, 0.808683, 15.920777], [4.381163, 3.443409, 17.059593], [2.926013, 1.261361, 18.384637], [2.924736, 3.893087, 19.545462], [5.8529, 1.419205, 0.668925], [5.861512, 4.042242, 1.880149], [4.406878, 1.868245, 3.168386], [4.357916, 4.472323, 4.284526], [2.928279, 3.00544, 14.531618], [4.385424, 0.789766, 13.174757], [4.39083, 3.424999, 12.038583], [2.926139, 1.25765, 10.701499], [5.823118, 3.874214, 9.570125], [4.380047, 1.735596, 8.214063], [4.386674, 4.357069, 7.040247], [5.80954, 2.104304, 5.70748], [5.837013, 5.633185, 15.892881], [5.839027, 8.273102, 17.043617], [4.3875, 6.09509, 18.362231], [4.38788, 8.729944, 19.544042], [7.302119, 6.21035, 0.653621], [7.3026, 8.861516, 1.80831], [5.808792, 6.713224, 3.089455], [5.823839, 9.308922, 4.26796], [4.38475, 7.837299, 14.534349], [5.848502, 5.63158, 13.1456], [5.842864, 8.258914, 12.027978], [4.381426, 6.100391, 10.668166], [7.300852, 8.694605, 9.529532], [5.854705, 6.536939, 8.147917], [5.779202, 9.194617, 7.070953], [7.300483, 7.305579, 5.660364], [7.293631, 0.80569, 15.921729], [7.295444, 3.444329, 17.064722], [5.841143, 1.269167, 18.389375], [5.841476, 3.901545, 19.579577], [0.003383, 1.419607, 0.669294], [0.000743, 4.042345, 1.873673], [7.305076, 1.882428, 3.201863], [7.307271, 4.750005, 4.759067], [5.841529, 3.000138, 14.551719], [7.301569, 0.783903, 13.176888], [7.301469, 3.416968, 12.044144], [5.842219, 1.237565, 10.707714], [0.030609, 3.874148, 9.572205], [7.301025, 1.621405, 8.225764], [7.301306, 4.214664, 7.222397], [0.047155, 2.102554, 5.707617], [0.004732, 5.634263, 15.89285], [0.004091, 8.269244, 17.042013], [7.293601, 6.095793, 18.363056], [7.296925, 8.729512, 19.547242], [1.474267, 6.222234, 0.623838], [1.48673, 8.897595, 1.798636], [0.050774, 6.712824, 3.08779], [0.039123, 9.306632, 4.268638], [7.297403, 7.836519, 14.536705], [0.009647, 5.632032, 13.146164], [0.011896, 8.25956, 12.030331], [7.302483, 6.091349, 10.668237], [1.473887, 8.716925, 9.537054], [-0.001647, 6.536304, 8.143769], [0.070797, 9.193779, 7.073588], [1.47467, 7.034288, 5.652676]]}}, {"cell": "Σ11(113) tilt boundary with one Cl", "site": "in place of one Au, 0.5 Å from site 3, with like sites only 2.92 Å apart, 12 neighbours at 2.69–3.35 Å and the next at 3.82", "energy_from_the_grain_eV": -0.231, "k_mesh": [4, 4, 2], "energy_eV": -1251614.3925750265, "stress_GPa": [[0.9995, 0.0003, -0.0308], [0.0003, 0.623, -0.1001], [-0.0308, -0.1001, -0.4109]], "total_site_moment_bohr_magnetons": 0.0, "start_made_by": "relaxation in the learned potential PET-OMat", "start_angstrom": {"symbols": ["Au", "Au", "Au", "Au", "Au", "Au", "Au", "Au", "Au", "Au", "Au", "Au", "Au", "Au", "Au", "Au", "Au", "Au", "Au", "Au", "Au", "Au", "Au", "Au", "Au", "Au", "Au", "Au", "Au", "Au", "Au", "Cl", "Au", "Au", "Au", "Au", "Au", "Au", "Au", "Au", "Au", "Au", "Au", "Au", "Au", "Au", "Au", "Au", "Au", "Au", "Au", "Au", "Au", "Au", "Au", "Au", "Au", "Au", "Au", "Au", "Au", "Au", "Au", "Au", "Au", "Au", "Au", "Au", "Au", "Au", "Au", "Au", "Au", "Au", "Au", "Au", "Au", "Au", "Au", "Au", "Au", "Au", "Au", "Au", "Au", "Au", "Au", "Au", "Au", "Au", "Au", "Au", "Au", "Au", "Au", "Au"], "cell": [[8.748961, 0.0, 0.0], [0.0, 9.672341, 0.0], [-1.45816, 0.322411, 20.203903]], "positions": [[1.458923, 0.81362, 15.905096], [1.462911, 3.435458, 17.048929], [0.007052, 1.250151, 18.37672], [0.010118, 3.871155, 19.550347], [2.926381, 1.35411, 0.652281], [2.915403, 3.976782, 1.821495], [1.46301, 1.830902, 3.161878], [1.486627, 4.464666, 4.315823], [0.007064, 3.036212, 14.541859], [1.472193, 0.841915, 13.160631], [1.47294, 3.476212, 12.044891], [0.012811, 1.319545, 10.684088], [2.913592, 3.919642, 9.559767], [1.456012, 1.796528, 8.197449], [1.476672, 4.438138, 7.058927], [2.90304, 2.162828, 5.684254], [2.914309, 5.646742, 15.908555], [2.92102, 8.275411, 17.051219], [1.468051, 6.08092, 18.373084], [1.470876, 8.709144, 19.557608], [4.384846, 6.183892, 0.636978], [4.388399, 8.798371, 1.852801], [2.902248, 6.629318, 3.089245], [2.920318, 9.240035, 4.313771], [1.46614, 7.873811, 14.546249], [2.937267, 5.674123, 13.169294], [2.932019, 8.309722, 12.039011], [1.458761, 6.148442, 10.721281], [4.384727, 8.742095, 9.526175], [2.901962, 6.594535, 8.260381], [2.905929, 9.216143, 7.062874], [4.3877, 6.584244, 5.667309], [4.375814, 0.811444, 15.906807], [4.377896, 3.437058, 17.050168], [2.924349, 1.242033, 18.375273], [2.92662, 3.860951, 19.555474], [5.843517, 1.354302, 0.65211], [5.859313, 3.97673, 1.82206], [4.390114, 1.716464, 3.155286], [4.391397, 4.261503, 4.25471], [2.925539, 3.027419, 14.544419], [4.389733, 0.833557, 13.163957], [4.389147, 3.465977, 12.041031], [2.928582, 1.291993, 10.692685], [5.859021, 3.920574, 9.559911], [4.383419, 1.685932, 8.204448], [4.380331, 4.247966, 7.129922], [5.867371, 2.163195, 5.683817], [5.830574, 5.651141, 15.908123], [5.837754, 8.282387, 17.0488], [4.379185, 6.080469, 18.371312], [4.383126, 8.709061, 19.55549], [7.31586, 6.209886, 0.617857], [7.313416, 8.842612, 1.835206], [5.877115, 6.630436, 3.087238], [5.866735, 9.239706, 4.314366], [4.38175, 7.865302, 14.544425], [5.848609, 5.673726, 13.1695], [5.843896, 8.310051, 12.038252], [4.389263, 6.123041, 10.704677], [7.310416, 8.781487, 9.544114], [5.867613, 6.595418, 8.261464], [5.850423, 9.21615, 7.06364], [7.315304, 7.123327, 5.681506], [7.292586, 0.818487, 15.904528], [7.295321, 3.441408, 17.051837], [5.840831, 1.249892, 18.376424], [5.843002, 3.870659, 19.550811], [0.010516, 1.380682, 0.660698], [0.013025, 4.019583, 1.830559], [7.31605, 1.831491, 3.161551], [7.294937, 4.465844, 4.316044], [5.84041, 3.029516, 14.545773], [7.307034, 0.842019, 13.160031], [7.306027, 3.475831, 12.044647], [5.845529, 1.292838, 10.69263], [0.011599, 3.960266, 9.547744], [7.30954, 1.797601, 8.197233], [7.283155, 4.44013, 7.058878], [0.009968, 2.280977, 5.680485], [0.000931, 5.653495, 15.915583], [0.005068, 8.284446, 17.051937], [7.296868, 6.090748, 18.359873], [7.301063, 8.726248, 19.553393], [1.452949, 6.209775, 0.61879], [1.462359, 8.841938, 1.835759], [0.014913, 6.653223, 3.172539], [0.019474, 9.310029, 4.312085], [7.298371, 7.874847, 14.544556], [0.018914, 5.681505, 13.182929], [0.013557, 8.322774, 12.041898], [7.319814, 6.14813, 10.722256], [1.459692, 8.781055, 9.543777], [0.010522, 6.61758, 8.184235], [0.004014, 9.285137, 7.067172], [1.455723, 7.121332, 5.681077]]}, "relaxed_by_dft_angstrom": {"symbols": ["Au", "Au", "Au", "Au", "Au", "Au", "Au", "Au", "Au", "Au", "Au", "Au", "Au", "Au", "Au", "Au", "Au", "Au", "Au", "Au", "Au", "Au", "Au", "Au", "Au", "Au", "Au", "Au", "Au", "Au", "Au", "Cl", "Au", "Au", "Au", "Au", "Au", "Au", "Au", "Au", "Au", "Au", "Au", "Au", "Au", "Au", "Au", "Au", "Au", "Au", "Au", "Au", "Au", "Au", "Au", "Au", "Au", "Au", "Au", "Au", "Au", "Au", "Au", "Au", "Au", "Au", "Au", "Au", "Au", "Au", "Au", "Au", "Au", "Au", "Au", "Au", "Au", "Au", "Au", "Au", "Au", "Au", "Au", "Au", "Au", "Au", "Au", "Au", "Au", "Au", "Au", "Au", "Au", "Au", "Au", "Au"], "cell": [[8.748961, 0.0, 0.0], [0.0, 9.672341, 0.0], [-1.45816, 0.322411, 20.203903]], "positions": [[1.465195, 0.81765, 15.908861], [1.465931, 3.441316, 17.04954], [0.006229, 1.247266, 18.373878], [0.009108, 3.870292, 19.552537], [2.926589, 1.361146, 0.646671], [2.915663, 3.988161, 1.823467], [1.463989, 1.831904, 3.160395], [1.482315, 4.459375, 4.315525], [0.008291, 3.036536, 14.541988], [1.46989, 0.837696, 13.164669], [1.470687, 3.472936, 12.044765], [0.011456, 1.312811, 10.689191], [2.913314, 3.929187, 9.560574], [1.459301, 1.793353, 8.197585], [1.478611, 4.431302, 7.058997], [2.905238, 2.16018, 5.686004], [2.921088, 5.652575, 15.907362], [2.922213, 8.277964, 17.054802], [1.466942, 6.082506, 18.369567], [1.471511, 8.713635, 19.559631], [4.383837, 6.192585, 0.633947], [4.386755, 8.810898, 1.857419], [2.900667, 6.640944, 3.085507], [2.922105, 9.242776, 4.315866], [1.468939, 7.875971, 14.544498], [2.933391, 5.677207, 13.16741], [2.932255, 8.315183, 12.035635], [1.454364, 6.144353, 10.721114], [4.384713, 8.756232, 9.520571], [2.901586, 6.599833, 8.269292], [2.915685, 9.21663, 7.061338], [4.387451, 6.548581, 5.663782], [4.378484, 0.810343, 15.907562], [4.378854, 3.438759, 17.050561], [2.924858, 1.248925, 18.373681], [2.925031, 3.870559, 19.55514], [5.842768, 1.359875, 0.648641], [5.857714, 3.988375, 1.820683], [4.386546, 1.728208, 3.145004], [4.390244, 4.258535, 4.24943], [2.927304, 3.035308, 14.542184], [4.386966, 0.840401, 13.165585], [4.38835, 3.472727, 12.040936], [2.926963, 1.298571, 10.696673], [5.856717, 3.928439, 9.557875], [4.385453, 1.696659, 8.212365], [4.3826, 4.252187, 7.136225], [5.86736, 2.159975, 5.68412], [5.835854, 5.649505, 15.906938], [5.840389, 8.278929, 17.050562], [4.380468, 6.08387, 18.369095], [4.379505, 8.711335, 19.559992], [7.315648, 6.205772, 0.621503], [7.310979, 8.845777, 1.837369], [5.875923, 6.640736, 3.08208], [5.858338, 9.244163, 4.315429], [4.385088, 7.871389, 14.544141], [5.845509, 5.675842, 13.170336], [5.841522, 8.315704, 12.036258], [4.387195, 6.133422, 10.71058], [7.308593, 8.782091, 9.539455], [5.866038, 6.599666, 8.265708], [5.849058, 9.215312, 7.060762], [7.326408, 7.108075, 5.677192], [7.296718, 0.816491, 15.908132], [7.297673, 3.442715, 17.054404], [5.840143, 1.244354, 18.375626], [5.839358, 3.869769, 19.550269], [0.009358, 1.377161, 0.655302], [0.012028, 4.011709, 1.833219], [7.312112, 1.832673, 3.161772], [7.296092, 4.461909, 4.314295], [5.841232, 3.02957, 14.54677], [7.306913, 0.836674, 13.166115], [7.302524, 3.472971, 12.043568], [5.845171, 1.298431, 10.697992], [0.011057, 3.952016, 9.542946], [7.308826, 1.793552, 8.19903], [7.287923, 4.42906, 7.057587], [0.011773, 2.247313, 5.680036], [0.006136, 5.654933, 15.91211], [0.008476, 8.282893, 17.053196], [7.298158, 6.086101, 18.362264], [7.299711, 8.718475, 19.559301], [1.456015, 6.206354, 0.623022], [1.463037, 8.846177, 1.837265], [0.014189, 6.645868, 3.170032], [0.017133, 9.300675, 4.30826], [7.301266, 7.873402, 14.54359], [0.013685, 5.674663, 13.180801], [0.011772, 8.315893, 12.036402], [7.314971, 6.14405, 10.719655], [1.460451, 8.782347, 9.540073], [0.009124, 6.607641, 8.184466], [0.00692, 9.27413, 7.067406], [1.448302, 7.107209, 5.684691]]}}, {"cell": "Σ11(113) tilt boundary with one Cl", "site": "in place of one Au, 0.1 Å from site 4, with like sites only 2.86 Å apart, 12 neighbours at 2.88–3.08 Å and the next at 4.03", "energy_from_the_grain_eV": -0.028, "k_mesh": [4, 4, 2], "energy_eV": -1251614.1941651425, "stress_GPa": [[1.0646, -0.0005, -0.036], [-0.0005, 0.582, -0.1266], [-0.036, -0.1266, -0.2632]], "total_site_moment_bohr_magnetons": 0.0, "start_made_by": "relaxation in the learned potential PET-OMat", "start_angstrom": {"symbols": ["Au", "Au", "Au", "Au", "Au", "Au", "Au", "Au", "Au", "Au", "Au", "Au", "Cl", "Au", "Au", "Au", "Au", "Au", "Au", "Au", "Au", "Au", "Au", "Au", "Au", "Au", "Au", "Au", "Au", "Au", "Au", "Au", "Au", "Au", "Au", "Au", "Au", "Au", "Au", "Au", "Au", "Au", "Au", "Au", "Au", "Au", "Au", "Au", "Au", "Au", "Au", "Au", "Au", "Au", "Au", "Au", "Au", "Au", "Au", "Au", "Au", "Au", "Au", "Au", "Au", "Au", "Au", "Au", "Au", "Au", "Au", "Au", "Au", "Au", "Au", "Au", "Au", "Au", "Au", "Au", "Au", "Au", "Au", "Au", "Au", "Au", "Au", "Au", "Au", "Au", "Au", "Au", "Au", "Au", "Au", "Au"], "cell": [[8.748961, 0.0, 0.0], [0.0, 9.672341, 0.0], [-1.45816, 0.322411, 20.203903]], "positions": [[1.460897, 0.806197, 15.919572], [1.467371, 3.437039, 17.058165], [0.007173, 1.238977, 18.38741], [0.012621, 3.867599, 19.561539], [2.926761, 1.359677, 0.658549], [2.930049, 3.986495, 1.825547], [1.476687, 1.790819, 3.166236], [1.482367, 4.419544, 4.287885], [-0.007113, 3.012545, 14.580899], [1.47754, 0.81401, 13.173701], [1.436746, 3.455362, 12.103612], [0.032831, 1.323663, 10.684956], [2.923339, 3.886398, 9.554183], [1.430549, 1.724345, 8.147396], [1.434608, 4.408466, 7.023997], [2.928481, 2.24046, 5.696299], [2.916194, 5.645982, 15.895484], [2.920482, 8.267209, 17.053927], [1.466663, 6.079004, 18.375591], [1.468568, 8.702613, 19.558768], [4.387124, 6.19882, 0.650842], [4.389133, 8.824122, 1.832801], [2.932114, 6.633987, 3.151302], [2.932065, 9.259341, 4.297146], [1.463499, 7.859, 14.545775], [2.932758, 5.646364, 13.13679], [2.929561, 8.281563, 12.044556], [1.452029, 6.181589, 10.697193], [4.391276, 8.77468, 9.521355], [2.926568, 6.639639, 8.156131], [2.924465, 9.263873, 7.031473], [4.384279, 7.043385, 5.667607], [4.372698, 0.806318, 15.919266], [4.375994, 3.438278, 17.061107], [2.924909, 1.241047, 18.386843], [2.928403, 3.869169, 19.559317], [5.84461, 1.362262, 0.662883], [5.84792, 3.985795, 1.8385], [4.38544, 1.790142, 3.166673], [4.386774, 4.418674, 4.287028], [2.926078, 3.020117, 14.554463], [4.385919, 0.816159, 13.173965], [4.421927, 3.456933, 12.100635], [2.929824, 1.248079, 10.699361], [5.857517, 3.946628, 9.545727], [4.423226, 1.72505, 8.147259], [4.410074, 4.408166, 7.023578], [5.85174, 2.198844, 5.667097], [5.831495, 5.641414, 15.910343], [5.836115, 8.268445, 17.055925], [4.382938, 6.079237, 18.376412], [4.385376, 8.703888, 19.559206], [7.3012, 6.199124, 0.657269], [7.30315, 8.822304, 1.83857], [5.847433, 6.627004, 3.160786], [5.845687, 9.249887, 4.304159], [4.381859, 7.859104, 14.545978], [5.85186, 5.682578, 13.165829], [5.860402, 8.33461, 12.042569], [4.406464, 6.181503, 10.69623], [7.301438, 8.783345, 9.539528], [5.829731, 6.584465, 8.198759], [5.862907, 9.19838, 7.043631], [7.301888, 7.018983, 5.675241], [7.29159, 0.796228, 15.918637], [7.295139, 3.433585, 17.076428], [5.839528, 1.240297, 18.385851], [5.842118, 3.868889, 19.567683], [0.007172, 1.362616, 0.662833], [0.012299, 3.985989, 1.838579], [7.305497, 1.791699, 3.172293], [7.309148, 4.420688, 4.312351], [5.856166, 3.013923, 14.580814], [7.305869, 0.850951, 13.169397], [7.304866, 3.477798, 12.041281], [5.826374, 1.325376, 10.684589], [-0.004869, 3.945377, 9.545713], [7.301351, 1.75993, 8.196051], [7.297131, 4.392854, 7.065558], [0.005837, 2.199221, 5.667513], [0.000772, 5.640519, 15.91129], [0.005029, 8.267933, 17.055172], [7.298054, 6.078525, 18.381319], [7.300698, 8.702798, 19.561724], [1.467907, 6.198941, 0.653869], [1.468654, 8.824915, 1.833543], [0.015797, 6.62755, 3.161988], [0.018833, 9.250955, 4.305003], [7.297127, 7.854875, 14.548998], [0.013464, 5.682082, 13.166734], [-0.003448, 8.333027, 12.042793], [7.304019, 6.1579, 10.692464], [1.463849, 8.774521, 9.521907], [0.023653, 6.584152, 8.199897], [-0.014855, 9.198256, 7.044676], [1.470832, 7.044533, 5.668262]]}, "relaxed_by_dft_angstrom": {"symbols": ["Au", "Au", "Au", "Au", "Au", "Au", "Au", "Au", "Au", "Au", "Au", "Au", "Cl", "Au", "Au", "Au", "Au", "Au", "Au", "Au", "Au", "Au", "Au", "Au", "Au", "Au", "Au", "Au", "Au", "Au", "Au", "Au", "Au", "Au", "Au", "Au", "Au", "Au", "Au", "Au", "Au", "Au", "Au", "Au", "Au", "Au", "Au", "Au", "Au", "Au", "Au", "Au", "Au", "Au", "Au", "Au", "Au", "Au", "Au", "Au", "Au", "Au", "Au", "Au", "Au", "Au", "Au", "Au", "Au", "Au", "Au", "Au", "Au", "Au", "Au", "Au", "Au", "Au", "Au", "Au", "Au", "Au", "Au", "Au", "Au", "Au", "Au", "Au", "Au", "Au", "Au", "Au", "Au", "Au", "Au", "Au"], "cell": [[8.748961, 0.0, 0.0], [0.0, 9.672341, 0.0], [-1.45816, 0.322411, 20.203903]], "positions": [[1.464473, 0.810517, 15.921896], [1.468862, 3.439232, 17.064106], [0.005656, 1.241995, 18.385786], [0.009688, 3.868177, 19.565304], [2.926733, 1.356707, 0.651944], [2.928907, 3.982715, 1.828526], [1.476026, 1.789708, 3.158423], [1.482932, 4.417444, 4.288736], [-0.00637, 3.023459, 14.58238], [1.474158, 0.825102, 13.178455], [1.438123, 3.459874, 12.105065], [0.03078, 1.322299, 10.683958], [2.927326, 3.876768, 9.526672], [1.426997, 1.720572, 8.143187], [1.432498, 4.408989, 7.019868], [2.928983, 2.238908, 5.692643], [2.922569, 5.649339, 15.89999], [2.923033, 8.267369, 17.0555], [1.466403, 6.077052, 18.377923], [1.46642, 8.699111, 19.558352], [4.386599, 6.195172, 0.651706], [4.386649, 8.819377, 1.829969], [2.929616, 6.634996, 3.153077], [2.932914, 9.261811, 4.298511], [1.466429, 7.866321, 14.545517], [2.929061, 5.657051, 13.141997], [2.929249, 8.290022, 12.04532], [1.449271, 6.183814, 10.700925], [4.388688, 8.777864, 9.520442], [2.926134, 6.635871, 8.15784], [2.924624, 9.261555, 7.03246], [4.385792, 7.040281, 5.669385], [4.376698, 0.810077, 15.920553], [4.378336, 3.439951, 17.067297], [2.924301, 1.239653, 18.386502], [2.925982, 3.867416, 19.564792], [5.845537, 1.357351, 0.658602], [5.844685, 3.982052, 1.840584], [4.384063, 1.78871, 3.158277], [4.378719, 4.417651, 4.288782], [2.927076, 3.031938, 14.559884], [4.3869, 0.824487, 13.176995], [4.41609, 3.458849, 12.100502], [2.927991, 1.251498, 10.718381], [5.861241, 3.939635, 9.542717], [4.427617, 1.719625, 8.14424], [4.420763, 4.407332, 7.019729], [5.852007, 2.194326, 5.662714], [5.83827, 5.64495, 15.909217], [5.839453, 8.268465, 17.060039], [4.382853, 6.076659, 18.37734], [4.383914, 8.701718, 19.558489], [7.300324, 6.195264, 0.658496], [7.302867, 8.818162, 1.836627], [5.845046, 6.624948, 3.16055], [5.844362, 9.25007, 4.301356], [4.386179, 7.86701, 14.546193], [5.845577, 5.685384, 13.161691], [5.8597, 8.339174, 12.04099], [4.403561, 6.183518, 10.700567], [7.30195, 8.776639, 9.537595], [5.828439, 6.577025, 8.205554], [5.865187, 9.190688, 7.044465], [7.302752, 7.014431, 5.676295], [7.296816, 0.799657, 15.918522], [7.296563, 3.440886, 17.077713], [5.840756, 1.241772, 18.381697], [5.839105, 3.86738, 19.572074], [0.006752, 1.359412, 0.660438], [0.011336, 3.981793, 1.840974], [7.303806, 1.789493, 3.169444], [7.30542, 4.421174, 4.308696], [5.855558, 3.024398, 14.581318], [7.303686, 0.859312, 13.168032], [7.302731, 3.479427, 12.034349], [5.825952, 1.322262, 10.683618], [-0.005687, 3.941566, 9.549033], [7.301879, 1.751115, 8.192954], [7.300467, 4.386869, 7.066101], [0.005875, 2.196051, 5.663348], [0.006186, 5.64546, 15.910575], [0.007202, 8.267857, 17.058262], [7.297414, 6.078387, 18.383812], [7.299097, 8.702651, 19.563451], [1.468106, 6.194632, 0.655883], [1.470199, 8.821345, 1.831973], [0.014296, 6.625388, 3.161116], [0.019042, 9.251517, 4.302041], [7.299738, 7.858508, 14.549084], [0.010581, 5.687256, 13.163714], [-0.002844, 8.340171, 12.04189], [7.301405, 6.155177, 10.692465], [1.466095, 8.778111, 9.522686], [0.023537, 6.57761, 8.204466], [-0.013361, 9.19181, 7.044106], [1.47091, 7.043024, 5.67032]]}}, {"cell": "clean Σ5(100) twist boundary", "k_mesh": [4, 4, 2], "energy_eV": -1316346.947718376, "stress_GPa": [[1.8846, -0.038, -0.0541], [-0.038, 1.7833, 0.018], [-0.0541, 0.018, 0.1908]], "total_site_moment_bohr_magnetons": 0.0, "start_made_by": "relaxation in the learned potential PET-OMat", "start_angstrom": {"symbols": ["Au", "Au", "Au", "Au", "Au", "Au", "Au", "Au", "Au", "Au", "Au", "Au", "Au", "Au", "Au", "Au", "Au", "Au", "Au", "Au", "Au", "Au", "Au", "Au", "Au", "Au", "Au", "Au", "Au", "Au", "Au", "Au", "Au", "Au", "Au", "Au", "Au", "Au", "Au", "Au", "Au", "Au", "Au", "Au", "Au", "Au", "Au", "Au", "Au", "Au", "Au", "Au", "Au", "Au", "Au", "Au", "Au", "Au", "Au", "Au", "Au", "Au", "Au", "Au", "Au", "Au", "Au", "Au", "Au", "Au", "Au", "Au", "Au", "Au", "Au", "Au", "Au", "Au", "Au", "Au", "Au", "Au", "Au", "Au", "Au", "Au", "Au", "Au", "Au", "Au", "Au", "Au", "Au", "Au", "Au", "Au", "Au", "Au", "Au", "Au"], "cell": [[8.748961, -2.91632, 0.0], [2.91632, 8.748961, 0.0], [1.749792, -0.583264, 21.268301]], "positions": [[10.52832, 2.248546, 17.20622], [4.685574, 2.324675, 16.860195], [4.673985, 5.31329, 17.206249], [7.675675, 2.337467, 17.205697], [10.43812, -0.601266, 17.205359], [11.928068, 3.802462, 19.191777], [6.127068, 3.735578, 19.197805], [9.05504, 0.870618, 19.289798], [3.24663, 0.924336, 19.188972], [3.276237, 3.7679, 19.193999], [0.018773, 0.001207, 0.010574], [10.527249, -0.582976, 21.277035], [10.520151, 2.338549, 21.267928], [2.93247, 2.913242, 0.02152], [2.925372, 5.834768, 0.012413], [1.524553, 1.449329, 2.097671], [10.176384, 1.483891, 2.09545], [10.205991, 4.327455, 2.100476], [4.397581, 4.381173, 1.99965], [7.325553, 1.516214, 2.091643], [2.9243, 3.003246, 4.083229], [3.014501, 5.853057, 4.08409], [5.776946, 2.914324, 4.083752], [8.778636, -0.061499, 4.0832], [8.767047, 2.927117, 4.429254], [2.695462, 1.97962, 14.71824], [10.855504, 3.252784, 14.71735], [4.333188, 4.31359, 14.71738], [6.668658, 2.67314, 14.717902], [9.053063, 0.868845, 15.063404], [4.685056, 2.32728, 12.633801], [4.145741, 6.396571, 12.731822], [9.364015, -1.114792, 12.734627], [8.74641, 2.862464, 12.725794], [11.046468, 1.177823, 12.729601], [9.642631, -3.206745, 10.644724], [9.058894, 0.871101, 10.633778], [2.635133, 2.047729, 10.646564], [10.817488, 3.204062, 10.642885], [4.393726, 4.380691, 10.655671], [8.767564, 2.924512, 8.655648], [2.406153, 4.073968, 8.559848], [4.706211, 2.389328, 8.563655], [4.088606, 6.366584, 8.554822], [9.30688, -1.14478, 8.557627], [10.757159, 3.272172, 6.571209], [4.399557, 4.382946, 6.226045], [6.783963, 2.578652, 6.571547], [9.119432, 0.938202, 6.572069], [2.597117, 1.999008, 6.572098], [4.695679, -0.667775, 17.20622], [10.518215, 5.240995, 16.860195], [7.590305, -0.519351, 17.206249], [1.843034, -0.578853, 17.205697], [7.521799, 5.231375, 17.205359], [6.095427, 0.886142, 19.191777], [9.043388, -2.097063, 19.197805], [6.138719, 6.703259, 19.289798], [9.079271, 3.840657, 19.188972], [9.108878, 6.684221, 19.193999], [5.851414, 2.917528, 0.010574], [7.610928, 5.249665, 21.277035], [4.68751, -0.577771, 21.267928], [8.765111, 5.829563, 0.02152], [5.841692, 0.002127, 0.012413], [7.357194, 4.36565, 2.097671], [4.343743, -1.432429, 2.09545], [4.37335, 1.411135, 2.100476], [7.313901, -1.451468, 1.99965], [4.409232, 7.348855, 2.091643], [8.756941, 5.919566, 4.083229], [5.930821, 0.020416, 4.08409], [11.609587, 5.830644, 4.083752], [5.862316, 5.771142, 4.0832], [2.934406, 0.010796, 4.429254], [8.528103, 4.89594, 14.71824], [5.022863, 0.336463, 14.71735], [7.249509, -1.519051, 14.71738], [9.584978, -3.159501, 14.717902], [6.136743, 6.701486, 15.063404], [10.517697, 5.2436, 12.633801], [7.062061, 0.56393, 12.731822], [6.447695, 4.717849, 12.734627], [2.913769, -0.053857, 12.725794], [5.213827, -1.738497, 12.729601], [6.72631, 2.625896, 10.644724], [6.142574, 6.703742, 10.633778], [8.467774, 4.96405, 10.646564], [4.984847, 0.287742, 10.642885], [7.310047, -1.45195, 10.655671], [2.934923, 0.008191, 8.655648], [5.322473, -1.758673, 8.559848], [10.538852, 5.305648, 8.563655], [7.004926, 0.533943, 8.554822], [6.39056, 4.687861, 8.557627], [4.924518, 0.355851, 6.571209], [7.315878, -1.449695, 6.226045], [3.867642, 8.411293, 6.571547], [6.203112, 6.770843, 6.572069], [8.429758, 4.915328, 6.572098]]}, "relaxed_by_dft_angstrom": {"symbols": ["Au", "Au", "Au", "Au", "Au", "Au", "Au", "Au", "Au", "Au", "Au", "Au", "Au", "Au", "Au", "Au", "Au", "Au", "Au", "Au", "Au", "Au", "Au", "Au", "Au", "Au", "Au", "Au", "Au", "Au", "Au", "Au", "Au", "Au", "Au", "Au", "Au", "Au", "Au", "Au", "Au", "Au", "Au", "Au", "Au", "Au", "Au", "Au", "Au", "Au", "Au", "Au", "Au", "Au", "Au", "Au", "Au", "Au", "Au", "Au", "Au", "Au", "Au", "Au", "Au", "Au", "Au", "Au", "Au", "Au", "Au", "Au", "Au", "Au", "Au", "Au", "Au", "Au", "Au", "Au", "Au", "Au", "Au", "Au", "Au", "Au", "Au", "Au", "Au", "Au", "Au", "Au", "Au", "Au", "Au", "Au", "Au", "Au", "Au", "Au"], "cell": [[8.748961, -2.91632, 0.0], [2.91632, 8.748961, 0.0], [1.749792, -0.583264, 21.268301]], "positions": [[10.526207, 2.264002, 17.208182], [4.684093, 2.327112, 16.847706], [4.674184, 5.304876, 17.207951], [7.659124, 2.337966, 17.210229], [10.451172, -0.59909, 17.207412], [11.932421, 3.810074, 19.191038], [6.125629, 3.748337, 19.205041], [9.05925, 0.8701, 19.289341], [3.245659, 0.915497, 19.188831], [3.271506, 3.769402, 19.191925], [0.018774, 0.001207, 0.010574], [10.532606, -0.584734, 21.27878], [10.524332, 2.340078, 21.271041], [2.928289, 2.911713, 0.018408], [2.920015, 5.836526, 0.010669], [1.5202, 1.441717, 2.098411], [10.181115, 1.48239, 2.097524], [10.206961, 4.336295, 2.100617], [4.393371, 4.381691, 2.000107], [7.326992, 1.503454, 2.084407], [2.926414, 2.98779, 4.081267], [3.001449, 5.850881, 4.082037], [5.793497, 2.913825, 4.07922], [8.778437, -0.053084, 4.081498], [8.768527, 2.92468, 4.441743], [2.686326, 1.989192, 14.716188], [10.850295, 3.246172, 14.715649], [4.344153, 4.324686, 14.715418], [6.682198, 2.663608, 14.71337], [9.05571, 0.869907, 15.075893], [4.681378, 2.329391, 12.634258], [4.146825, 6.405272, 12.732562], [9.359488, -1.122446, 12.734768], [8.755216, 2.871808, 12.718558], [11.051153, 1.176186, 12.731675], [9.642631, -3.206745, 10.644724], [9.061322, 0.867369, 10.63689], [2.629792, 2.049537, 10.64482], [10.822828, 3.202255, 10.644629], [4.391299, 4.384423, 10.652558], [8.771243, 2.922401, 8.655191], [2.401467, 4.075605, 8.557774], [4.697404, 2.379983, 8.570891], [4.093133, 6.374237, 8.554681], [9.305796, -1.153481, 8.556887], [10.766295, 3.262599, 6.573261], [4.396911, 4.381885, 6.213555], [6.770423, 2.588183, 6.576078], [9.108468, 0.927105, 6.574031], [2.602325, 2.005619, 6.5738], [4.693566, -0.652319, 17.208182], [10.516734, 5.243432, 16.847706], [7.590505, -0.527765, 17.207951], [1.826484, -0.578354, 17.210229], [7.534852, 5.233551, 17.207412], [6.09978, 0.893754, 19.191038], [9.041949, -2.084303, 19.205041], [6.142929, 6.702741, 19.289341], [9.0783, 3.831817, 19.188831], [9.104147, 6.685722, 19.191925], [5.851414, 2.917528, 0.010574], [7.616285, 5.247906, 21.27878], [4.691691, -0.576242, 21.271041], [8.760929, 5.828033, 0.018408], [5.836336, 0.003885, 0.010669], [7.352841, 4.358038, 2.098411], [4.348474, -1.433931, 2.097524], [4.374321, 1.419974, 2.100617], [7.309692, -1.450949, 2.000107], [4.410671, 7.336095, 2.084407], [8.759055, 5.90411, 4.081267], [5.917769, 0.018241, 4.082037], [11.626137, 5.830146, 4.07922], [5.862116, 5.779556, 4.081498], [2.935887, 0.008359, 4.441743], [8.518966, 4.905513, 14.716188], [5.017655, 0.329852, 14.715649], [7.260473, -1.507954, 14.715418], [9.598518, -3.169032, 14.71337], [6.139389, 6.702547, 15.075893], [10.514018, 5.245711, 12.634258], [7.063145, 0.572632, 12.732562], [6.443167, 4.710195, 12.734768], [2.922576, -0.044512, 12.718558], [5.218513, -1.740134, 12.731675], [6.72631, 2.625896, 10.644724], [6.145001, 6.700009, 10.63689], [8.462433, 4.965857, 10.64482], [4.990188, 0.285934, 10.644629], [7.307619, -1.448218, 10.652558], [2.938603, 0.00608, 8.655191], [5.317788, -1.757035, 8.557774], [10.530045, 5.296304, 8.570891], [7.009453, 0.541597, 8.554681], [6.389475, 4.67916, 8.556887], [4.933654, 0.346279, 6.573261], [7.313232, -1.450756, 6.213555], [3.854103, 8.420824, 6.576078], [6.192147, 6.759746, 6.574031], [8.434966, 4.92194, 6.5738]]}}, {"cell": "Σ5(100) twist boundary with one Cl", "site": "in place of one Au, 0.7 Å from site 1, with like sites only 2.70 Å apart, 4 neighbours at 2.48–3.05 Å and the next at 3.24", "energy_from_the_grain_eV": -0.638, "k_mesh": [4, 4, 2], "energy_eV": -1304266.6478225433, "stress_GPa": [[1.0809, -0.0093, 0.1383], [-0.0093, 1.2303, 0.0188], [0.1383, 0.0188, -0.1656]], "total_site_moment_bohr_magnetons": 0.0, "start_made_by": "relaxation in the learned potential PET-OMat", "start_angstrom": {"symbols": ["Au", "Au", "Au", "Au", "Au", "Au", "Au", "Au", "Au", "Au", "Au", "Au", "Au", "Au", "Au", "Au", "Au", "Au", "Au", "Au", "Au", "Au", "Au", "Au", "Au", "Au", "Au", "Au", "Au", "Au", "Au", "Au", "Au", "Au", "Au", "Au", "Au", "Au", "Au", "Au", "Au", "Au", "Au", "Au", "Au", "Au", "Au", "Au", "Au", "Au", "Au", "Au", "Au", "Au", "Au", "Au", "Au", "Au", "Au", "Au", "Au", "Au", "Au", "Au", "Au", "Au", "Au", "Au", "Au", "Au", "Au", "Au", "Au", "Au", "Au", "Cl", "Au", "Au", "Au", "Au", "Au", "Au", "Au", "Au", "Au", "Au", "Au", "Au", "Au", "Au", "Au", "Au", "Au", "Au", "Au", "Au", "Au", "Au", "Au", "Au"], "cell": [[8.748961, -2.91632, 0.0], [2.91632, 8.748961, 0.0], [1.749792, -0.583264, 21.268301]], "positions": [[10.297787, 2.350284, 17.243293], [4.621398, 2.339717, 16.849832], [4.340153, 5.44481, 17.125688], [7.462928, 2.278437, 17.250072], [10.42066, -0.543404, 17.174297], [11.82747, 3.824559, 19.264546], [5.95813, 3.72478, 19.223293], [8.980453, 0.882449, 19.30671], [3.218584, 0.963249, 19.207226], [3.152952, 3.805332, 19.186843], [-0.026215, 0.007164, 0.010004], [10.46929, -0.570237, 21.298212], [10.435837, 2.351101, 21.304987], [2.863388, 2.90644, 0.042805], [2.834187, 5.840036, 0.012862], [1.475094, 1.43618, 2.106985], [10.128785, 1.481157, 2.106468], [10.14654, 4.347857, 2.104517], [4.337866, 4.382594, 2.003572], [7.277077, 1.515079, 2.109629], [2.879985, 2.991969, 4.091375], [2.95538, 5.849448, 4.065695], [5.749103, 2.911064, 4.099469], [8.735308, -0.059823, 4.079315], [8.75366, 2.926743, 4.445615], [2.734728, 2.032717, 14.700494], [11.111733, 3.176138, 14.774395], [4.575231, 4.274599, 14.699529], [6.75076, 2.52442, 14.648676], [9.121494, 0.957517, 15.065573], [4.726229, 2.336798, 12.604101], [4.24319, 6.396125, 12.707982], [9.455164, -1.13065, 12.643981], [8.882214, 2.922482, 12.818163], [11.125068, 1.177427, 12.737098], [9.722704, -3.237957, 10.613529], [9.138144, 0.873145, 10.60009], [2.696137, 2.046301, 10.607982], [10.889996, 3.189319, 10.675444], [4.441879, 4.385452, 10.626606], [8.826539, 2.923916, 8.659781], [2.436044, 4.066598, 8.538512], [4.748242, 2.393273, 8.550367], [4.151744, 6.355817, 8.547931], [9.345821, -1.181501, 8.535679], [10.801904, 3.249921, 6.581102], [4.399355, 4.382169, 6.215535], [6.804479, 2.590776, 6.570213], [9.145345, 0.91507, 6.557972], [2.635014, 1.979928, 6.57492], [4.690511, -0.668059, 17.208108], [10.792916, 5.282935, 17.005593], [7.556121, -0.564942, 17.188517], [1.907401, -0.489546, 17.198196], [7.124102, 5.191751, 17.192604], [6.047349, 0.827074, 19.24358], [9.03074, -2.034121, 19.238986], [6.047824, 6.714851, 19.276238], [8.906524, 3.847448, 19.189874], [9.040092, 6.640076, 19.155095], [5.770726, 2.90916, 0.037544], [7.524992, 5.248014, 21.259599], [4.632828, -0.59735, 21.281377], [8.677271, 5.841577, 0.016463], [5.781868, -0.005688, 0.040697], [7.2874, 4.366679, 2.107774], [4.297629, -1.447968, 2.098367], [4.321487, 1.408092, 2.127204], [7.270063, -1.467835, 2.003047], [4.356068, 7.332288, 2.075342], [8.708683, 5.905405, 4.092606], [5.890106, 0.004645, 4.07473], [11.592991, 5.82137, 4.088095], [5.805618, 5.785095, 4.082961], [2.93171, -0.000332, 4.44207], [8.76391, 5.038584, 15.351846], [5.027283, 0.270311, 14.696834], [7.413344, -1.330134, 14.589566], [9.623951, -3.085123, 14.695732], [6.057502, 6.801557, 14.995795], [10.591522, 5.232429, 12.678096], [7.117701, 0.617952, 12.608446], [6.579001, 4.691611, 12.754542], [3.010434, -0.032255, 12.682166], [5.315002, -1.758345, 12.720489], [6.800335, 2.65045, 10.642968], [6.230788, 6.682987, 10.644298], [8.555082, 4.948136, 10.696498], [5.050267, 0.301426, 10.589202], [7.375713, -1.460756, 10.636741], [2.991391, -0.017791, 8.634366], [5.374733, -1.773687, 8.56351], [10.584308, 5.273522, 8.586227], [7.068524, 0.540873, 8.537915], [6.458963, 4.674309, 8.570953], [4.97159, 0.342273, 6.579574], [7.326525, -1.458556, 6.21754], [3.889885, 8.387968, 6.557697], [6.25181, 6.736905, 6.567518], [8.492771, 4.909725, 6.586207]]}, "relaxed_by_dft_angstrom": {"symbols": ["Au", "Au", "Au", "Au", "Au", "Au", "Au", "Au", "Au", "Au", "Au", "Au", "Au", "Au", "Au", "Au", "Au", "Au", "Au", "Au", "Au", "Au", "Au", "Au", "Au", "Au", "Au", "Au", "Au", "Au", "Au", "Au", "Au", "Au", "Au", "Au", "Au", "Au", "Au", "Au", "Au", "Au", "Au", "Au", "Au", "Au", "Au", "Au", "Au", "Au", "Au", "Au", "Au", "Au", "Au", "Au", "Au", "Au", "Au", "Au", "Au", "Au", "Au", "Au", "Au", "Au", "Au", "Au", "Au", "Au", "Au", "Au", "Au", "Au", "Au", "Cl", "Au", "Au", "Au", "Au", "Au", "Au", "Au", "Au", "Au", "Au", "Au", "Au", "Au", "Au", "Au", "Au", "Au", "Au", "Au", "Au", "Au", "Au", "Au", "Au"], "cell": [[8.748961, -2.91632, 0.0], [2.91632, 8.748961, 0.0], [1.749792, -0.583264, 21.268301]], "positions": [[10.330797, 2.345287, 17.234443], [4.627409, 2.346908, 16.855789], [4.374949, 5.403507, 17.136347], [7.499692, 2.299692, 17.234113], [10.410985, -0.558063, 17.178915], [11.838186, 3.815015, 19.256435], [5.972991, 3.717782, 19.222949], [8.981942, 0.883738, 19.296476], [3.206322, 0.953645, 19.210435], [3.159566, 3.792636, 19.193398], [-0.039298, -0.000947, 0.018956], [10.461634, -0.57628, 21.293197], [10.438321, 2.346295, 21.295583], [2.860309, 2.909551, 0.044632], [2.839386, 5.837711, 0.022045], [1.467173, 1.436019, 2.106769], [10.125101, 1.479375, 2.103697], [10.140698, 4.341821, 2.111848], [4.339517, 4.377838, 2.004991], [7.273395, 1.513675, 2.103768], [2.877583, 2.986298, 4.09077], [2.957648, 5.840242, 4.068136], [5.750112, 2.907877, 4.096345], [8.729781, -0.059876, 4.079785], [8.755975, 2.920331, 4.443033], [2.738009, 2.022717, 14.707332], [11.111511, 3.172835, 14.755362], [4.564754, 4.268568, 14.689978], [6.748697, 2.540009, 14.650593], [9.133816, 0.958608, 15.066584], [4.732983, 2.334224, 12.604862], [4.243552, 6.398801, 12.706293], [9.453892, -1.127411, 12.650663], [8.870689, 2.914303, 12.805006], [11.121595, 1.174371, 12.728855], [9.715216, -3.231578, 10.624223], [9.137387, 0.873798, 10.600915], [2.698174, 2.048912, 10.61404], [10.887096, 3.1969, 10.664845], [4.443789, 4.38319, 10.631262], [8.824286, 2.92179, 8.651474], [2.442424, 4.073233, 8.541844], [4.752869, 2.395453, 8.55025], [4.152667, 6.360411, 8.54899], [9.348275, -1.175051, 8.547113], [10.805253, 3.255758, 6.581231], [4.407435, 4.376784, 6.2177], [6.809674, 2.585894, 6.566501], [9.153938, 0.914195, 6.559008], [2.637363, 1.980928, 6.579404], [4.678133, -0.648667, 17.208805], [10.782185, 5.295812, 17.02651], [7.540815, -0.545479, 17.183564], [1.902447, -0.519298, 17.194355], [7.146632, 5.216332, 17.227191], [6.044143, 0.843999, 19.233941], [9.022425, -2.041764, 19.232491], [6.048904, 6.717627, 19.29436], [8.927036, 3.854429, 19.191849], [9.036611, 6.651035, 19.16137], [5.774926, 2.909286, 0.028691], [7.52931, 5.25022, 21.271159], [4.629505, -0.589761, 21.284252], [8.675993, 5.84056, 0.022909], [5.778847, -0.002351, 0.028943], [7.287536, 4.364593, 2.103347], [4.28821, -1.439203, 2.101076], [4.318866, 1.41022, 2.119294], [7.262555, -1.466285, 2.00202], [4.350767, 7.333041, 2.088012], [8.703823, 5.908838, 4.0875], [5.885489, 0.004635, 4.072167], [11.588105, 5.820623, 4.091171], [5.807902, 5.778442, 4.082939], [2.925545, 0.001226, 4.446127], [8.768052, 5.030046, 15.360725], [5.033889, 0.278779, 14.694572], [7.408919, -1.332131, 14.594419], [9.613464, -3.083655, 14.696927], [6.058997, 6.800767, 14.991692], [10.577883, 5.228021, 12.675119], [7.116186, 0.610459, 12.611425], [6.584793, 4.703686, 12.749247], [3.00656, -0.036466, 12.688528], [5.313806, -1.757986, 12.713048], [6.800489, 2.648825, 10.639373], [6.225225, 6.683061, 10.637841], [8.550755, 4.947923, 10.680028], [5.045388, 0.304887, 10.591571], [7.369797, -1.464016, 10.639728], [2.986843, -0.016244, 8.64068], [5.374462, -1.77024, 8.558377], [10.581351, 5.27968, 8.576293], [7.069331, 0.537848, 8.539424], [6.458359, 4.676651, 8.563091], [4.972788, 0.342236, 6.581961], [7.325478, -1.461817, 6.217304], [3.888073, 8.39733, 6.562662], [6.249564, 6.740865, 6.565837], [8.487637, 4.907439, 6.577266]]}}, {"cell": "Σ5(100) twist boundary with one Cl", "site": "in place of one Au, 0.3 Å from site 2, 12 neighbours at 2.87–3.34 Å and the next at 3.89", "energy_from_the_grain_eV": -0.481, "k_mesh": [4, 4, 2], "energy_eV": -1304266.487954953, "stress_GPa": [[1.2476, -0.0235, -0.0532], [-0.0235, 1.1637, 0.023], [-0.0532, 0.023, -0.2418]], "total_site_moment_bohr_magnetons": 0.0, "start_made_by": "relaxation in the learned potential PET-OMat", "start_angstrom": {"symbols": ["Au", "Au", "Au", "Au", "Au", "Au", "Au", "Au", "Au", "Au", "Au", "Au", "Au", "Au", "Au", "Au", "Au", "Au", "Au", "Au", "Au", "Au", "Au", "Au", "Cl", "Au", "Au", "Au", "Au", "Au", "Au", "Au", "Au", "Au", "Au", "Au", "Au", "Au", "Au", "Au", "Au", "Au", "Au", "Au", "Au", "Au", "Au", "Au", "Au", "Au", "Au", "Au", "Au", "Au", "Au", "Au", "Au", "Au", "Au", "Au", "Au", "Au", "Au", "Au", "Au", "Au", "Au", "Au", "Au", "Au", "Au", "Au", "Au", "Au", "Au", "Au", "Au", "Au", "Au", "Au", "Au", "Au", "Au", "Au", "Au", "Au", "Au", "Au", "Au", "Au", "Au", "Au", "Au", "Au", "Au", "Au", "Au", "Au", "Au", "Au"], "cell": [[8.748961, -2.91632, 0.0], [2.91632, 8.748961, 0.0], [1.749792, -0.583264, 21.268301]], "positions": [[10.527891, 2.267904, 17.210049], [4.683306, 2.333944, 16.847938], [4.669876, 5.311148, 17.207213], [7.662131, 2.334445, 17.211878], [10.451698, -0.593452, 17.207231], [11.933379, 3.811717, 19.192345], [6.121496, 3.74382, 19.191819], [9.06312, 0.872612, 19.288612], [3.256258, 0.925364, 19.172012], [3.268425, 3.777054, 19.195611], [0.029868, 0.025422, -0.018862], [10.536972, -0.589739, 21.269821], [10.524853, 2.342834, 21.278339], [2.943702, 2.904464, -0.004879], [2.930802, 5.844822, 0.001902], [1.534188, 1.445283, 2.092522], [10.193774, 1.480469, 2.06107], [10.215867, 4.356113, 2.0614], [4.390342, 4.384496, 1.993087], [7.315554, 1.48745, 2.045216], [2.857909, 3.030792, 4.097768], [3.073996, 5.867952, 4.071834], [5.711662, 2.906364, 4.068345], [8.787733, -0.124546, 4.069873], [8.745258, 2.935427, 4.678131], [2.687638, 1.996597, 14.719628], [10.854517, 3.255136, 14.72391], [4.344919, 4.330763, 14.717089], [6.685261, 2.676968, 14.721362], [9.058454, 0.878335, 15.077764], [4.686623, 2.336477, 12.643193], [4.153352, 6.41306, 12.745091], [9.362875, -1.114073, 12.740658], [8.758294, 2.88018, 12.725349], [11.049694, 1.186488, 12.741826], [9.644845, -3.209277, 10.665273], [9.059928, 0.880993, 10.642025], [2.629088, 2.05756, 10.664408], [10.818169, 3.201303, 10.650985], [4.392853, 4.390231, 10.673023], [8.771971, 2.92248, 8.610436], [2.395379, 4.079254, 8.574155], [4.666691, 2.374571, 8.615485], [4.128179, 6.382257, 8.597324], [9.316922, -1.183831, 8.601116], [10.864962, 3.242401, 6.625375], [4.391519, 4.387546, 6.216696], [6.661411, 2.609098, 6.62952], [9.091798, 0.826726, 6.6242], [2.615773, 1.996968, 6.578903], [4.696939, -0.656437, 17.201431], [10.514472, 5.249699, 16.848804], [7.593937, -0.527293, 17.199338], [1.829784, -0.57315, 17.202955], [7.526445, 5.226519, 17.201449], [6.106328, 0.882562, 19.18141], [9.040669, -2.084166, 19.189444], [6.140287, 6.713465, 19.275076], [9.079198, 3.827952, 19.186836], [9.099716, 6.67523, 19.174286], [5.842738, 2.913052, 0.002328], [7.59861, 5.254065, 21.249045], [4.692959, -0.576749, 21.267945], [8.75777, 5.836254, 0.008182], [5.827984, -0.01432, -0.018323], [7.337501, 4.366412, 2.058377], [4.333972, -1.434866, 2.088933], [4.372764, 1.406862, 2.094556], [7.309703, -1.449217, 1.992421], [4.40994, 7.354099, 2.076616], [8.746378, 5.984397, 4.072043], [5.952359, 0.085355, 4.095184], [11.587919, 5.771379, 4.092553], [5.922787, 5.744739, 4.091829], [2.932322, 0.009486, 4.429274], [8.523364, 4.914237, 14.717963], [5.022481, 0.342961, 14.719806], [7.259407, -1.500034, 14.709598], [9.595167, -3.157929, 14.715431], [6.14055, 6.710692, 15.075345], [10.515192, 5.245783, 12.641272], [7.07017, 0.586356, 12.741292], [6.449116, 4.715015, 12.741446], [2.927248, -0.035631, 12.726608], [5.220118, -1.732635, 12.738773], [6.736489, 2.637292, 10.649416], [6.154775, 6.701325, 10.656155], [8.472005, 4.961441, 10.648818], [4.999041, 0.295811, 10.663104], [7.311445, -1.442906, 10.67305], [2.941366, 0.006371, 8.665062], [5.314438, -1.7232, 8.600552], [10.53354, 5.288075, 8.592322], [7.015129, 0.551981, 8.570136], [6.401453, 4.679559, 8.574083], [4.924763, 0.330805, 6.577659], [7.314767, -1.444616, 6.216364], [3.859928, 8.432945, 6.580207], [6.179748, 6.76402, 6.577286], [8.463966, 5.028362, 6.629554]]}, "relaxed_by_dft_angstrom": {"symbols": ["Au", "Au", "Au", "Au", "Au", "Au", "Au", "Au", "Au", "Au", "Au", "Au", "Au", "Au", "Au", "Au", "Au", "Au", "Au", "Au", "Au", "Au", "Au", "Au", "Cl", "Au", "Au", "Au", "Au", "Au", "Au", "Au", "Au", "Au", "Au", "Au", "Au", "Au", "Au", "Au", "Au", "Au", "Au", "Au", "Au", "Au", "Au", "Au", "Au", "Au", "Au", "Au", "Au", "Au", "Au", "Au", "Au", "Au", "Au", "Au", "Au", "Au", "Au", "Au", "Au", "Au", "Au", "Au", "Au", "Au", "Au", "Au", "Au", "Au", "Au", "Au", "Au", "Au", "Au", "Au", "Au", "Au", "Au", "Au", "Au", "Au", "Au", "Au", "Au", "Au", "Au", "Au", "Au", "Au", "Au", "Au", "Au", "Au", "Au", "Au"], "cell": [[8.748961, -2.91632, 0.0], [2.91632, 8.748961, 0.0], [1.749792, -0.583264, 21.268301]], "positions": [[10.526031, 2.271348, 17.210444], [4.688419, 2.336031, 16.846583], [4.668027, 5.309792, 17.20683], [7.665064, 2.336496, 17.21281], [10.452321, -0.58899, 17.206819], [11.932519, 3.810819, 19.191319], [6.118739, 3.744092, 19.187528], [9.059998, 0.87392, 19.28844], [3.255001, 0.928833, 19.171273], [3.265178, 3.777286, 19.19591], [0.031363, 0.020869, -0.018896], [10.530521, -0.588471, 21.267784], [10.522427, 2.342957, 21.27616], [2.940963, 2.900408, -0.005315], [2.927459, 5.836086, 0.001726], [1.526644, 1.438415, 2.088655], [10.18429, 1.477127, 2.062057], [10.213772, 4.342584, 2.062665], [4.390654, 4.38251, 1.985916], [7.316914, 1.500561, 2.04688], [2.847639, 3.012526, 4.090747], [3.075891, 5.845915, 4.065754], [5.706625, 2.92284, 4.064065], [8.766013, -0.128817, 4.06227], [8.750958, 2.945592, 4.698682], [2.692839, 1.998263, 14.719551], [10.858827, 3.259187, 14.725285], [4.347103, 4.332774, 14.714085], [6.687749, 2.676253, 14.72052], [9.061673, 0.879692, 15.078278], [4.692312, 2.336528, 12.643958], [4.147332, 6.413016, 12.739889], [9.363291, -1.107252, 12.744443], [8.759217, 2.875485, 12.734347], [11.051594, 1.187634, 12.739758], [9.638256, -3.2027, 10.670217], [9.059416, 0.886071, 10.641091], [2.631168, 2.05925, 10.671739], [10.808876, 3.203028, 10.647681], [4.39255, 4.389442, 10.675082], [8.769893, 2.923129, 8.593067], [2.397537, 4.081754, 8.577841], [4.665938, 2.368479, 8.628147], [4.128825, 6.389143, 8.610506], [9.320832, -1.185122, 8.611897], [10.885918, 3.247086, 6.629772], [4.396724, 4.386144, 6.20766], [6.642637, 2.596379, 6.631558], [9.106645, 0.807094, 6.624212], [2.631738, 1.995081, 6.584069], [4.696238, -0.653108, 17.202324], [10.517837, 5.254289, 16.84978], [7.595159, -0.524519, 17.199311], [1.828325, -0.571136, 17.20446], [7.526822, 5.229129, 17.202969], [6.108066, 0.88563, 19.180252], [9.04205, -2.083591, 19.187781], [6.134836, 6.711463, 19.272808], [9.079809, 3.831016, 19.187681], [9.100475, 6.674648, 19.172255], [5.843959, 2.921815, -0.000341], [7.598835, 5.258232, 21.248606], [4.688172, -0.578896, 21.259281], [8.763725, 5.835407, 0.007502], [5.823254, -0.011522, -0.017853], [7.344983, 4.36839, 2.05988], [4.338912, -1.429355, 2.082682], [4.367579, 1.413534, 2.085615], [7.31026, -1.45014, 1.983664], [4.411737, 7.34549, 2.073709], [8.765075, 5.989094, 4.064581], [5.936485, 0.09387, 4.084696], [11.602925, 5.759743, 4.08646], [5.931604, 5.759242, 4.086604], [2.935731, 0.007285, 4.430895], [8.52569, 4.913003, 14.72082], [5.025026, 0.340776, 14.719543], [7.262748, -1.501584, 14.708759], [9.600496, -3.156307, 14.713399], [6.140153, 6.711576, 15.076959], [10.513439, 5.243884, 12.641928], [7.068731, 0.583603, 12.740449], [6.44946, 4.713948, 12.742872], [2.926844, -0.037369, 12.730137], [5.218602, -1.739059, 12.740269], [6.741994, 2.633352, 10.648444], [6.148797, 6.699108, 10.6612], [8.467753, 4.95326, 10.650151], [4.998934, 0.290851, 10.671155], [7.309779, -1.4449, 10.677186], [2.93895, 0.007144, 8.671479], [5.306753, -1.720509, 8.616079], [10.527566, 5.29273, 8.589115], [7.018613, 0.54795, 8.571608], [6.397027, 4.676494, 8.574198], [4.927614, 0.320882, 6.581677], [7.316358, -1.444883, 6.207303], [3.864938, 8.440909, 6.582836], [6.173875, 6.766702, 6.580986], [8.455013, 5.047633, 6.632447]]}}, {"cell": "Σ5(100) twist boundary with one Cl", "site": "in place of one Au, 1.1 Å from site 3, 3 neighbours at 2.60–2.68 Å and the next at 2.89", "energy_from_the_grain_eV": -0.415, "k_mesh": [4, 4, 2], "energy_eV": -1304266.4162458684, "stress_GPa": [[0.8106, -0.0388, -0.3586], [-0.0388, 0.921, -0.111], [-0.3586, -0.111, -0.3831]], "total_site_moment_bohr_magnetons": 0.0, "start_made_by": "relaxation in the learned potential PET-OMat", "start_angstrom": {"symbols": ["Au", "Au", "Au", "Au", "Au", "Au", "Au", "Au", "Au", "Au", "Au", "Au", "Au", "Au", "Au", "Au", "Au", "Au", "Au", "Au", "Au", "Au", "Au", "Au", "Au", "Au", "Au", "Au", "Au", "Au", "Au", "Au", "Au", "Au", "Au", "Au", "Au", "Au", "Au", "Au", "Au", "Au", "Au", "Au", "Au", "Au", "Au", "Au", "Au", "Au", "Au", "Au", "Au", "Au", "Au", "Au", "Au", "Au", "Au", "Au", "Au", "Au", "Au", "Au", "Au", "Au", "Au", "Au", "Au", "Cl", "Au", "Au", "Au", "Au", "Au", "Au", "Au", "Au", "Au", "Au", "Au", "Au", "Au", "Au", "Au", "Au", "Au", "Au", "Au", "Au", "Au", "Au", "Au", "Au", "Au", "Au", "Au", "Au", "Au", "Au"], "cell": [[8.748961, -2.91632, 0.0], [2.91632, 8.748961, 0.0], [1.749792, -0.583264, 21.268301]], "positions": [[10.430349, 2.260931, 17.178508], [4.656445, 2.364622, 16.842568], [4.55871, 5.322989, 17.183666], [7.597693, 2.352855, 17.201204], [10.327782, -0.642938, 17.145631], [11.806496, 3.772089, 19.200803], [6.017584, 3.777153, 19.171053], [8.943986, 0.854905, 19.242922], [3.091274, 0.892898, 19.20173], [3.144512, 3.736061, 19.123357], [-0.154524, -0.076466, 0.010741], [10.308975, -0.633289, 21.202727], [10.37477, 2.315203, 21.233965], [2.830868, 2.92129, -0.099297], [2.781309, 5.846544, 0.047557], [1.362597, 1.505974, 1.830983], [10.019393, 1.406535, 1.995442], [9.959148, 4.273028, 2.11779], [4.193563, 4.291201, 1.973084], [7.203473, 1.41334, 2.031187], [2.8298, 2.727409, 3.990849], [2.629458, 5.495984, 4.08809], [5.671614, 2.762043, 4.122969], [8.77295, -0.257635, 4.068991], [8.561391, 2.925324, 4.286434], [2.775195, 2.044754, 14.726151], [10.978673, 3.289447, 14.743854], [4.462204, 4.349698, 14.679905], [6.764885, 2.702576, 14.674593], [9.085928, 0.901377, 15.043427], [4.779017, 2.353867, 12.630455], [4.278584, 6.450777, 12.740123], [9.494001, -1.069456, 12.722825], [8.89422, 2.91098, 12.73842], [11.176538, 1.231767, 12.719499], [9.815267, -3.155011, 10.672343], [9.202196, 0.930728, 10.649752], [2.774124, 2.097868, 10.631674], [10.996505, 3.250513, 10.639896], [4.558008, 4.43256, 10.659187], [8.950752, 2.939363, 8.623152], [2.541062, 4.147576, 8.574268], [4.86637, 2.444464, 8.611461], [4.359683, 6.429156, 8.591769], [9.48529, -1.068488, 8.583404], [11.084196, 3.328128, 6.657931], [4.484726, 4.325101, 6.33161], [6.934144, 2.674387, 6.555766], [9.332402, 1.045106, 6.410275], [2.761117, 2.065558, 6.619352], [4.554149, -0.629116, 17.204161], [10.472544, 5.272662, 16.850558], [7.437743, -0.485574, 17.159727], [1.714428, -0.606612, 17.238288], [7.438589, 5.233046, 17.159002], [5.976961, 0.910216, 19.129965], [8.872464, -2.092576, 19.145241], [6.020301, 6.676492, 19.293314], [8.970191, 3.842259, 19.165403], [8.962561, 6.675622, 19.167906], [5.722939, 2.882221, -0.039803], [7.423885, 5.21674, 21.286879], [4.555413, -0.625252, 21.227304], [8.615828, 5.80396, 0.013613], [5.690178, -0.038332, -0.023952], [7.073717, 4.306913, 2.062092], [4.166019, -1.502692, 1.989919], [4.283883, 1.310785, 2.053244], [7.212433, -1.633825, 2.098114], [4.215432, 7.97264, 3.050136], [8.190172, 5.950496, 4.122755], [6.006558, -0.071531, 4.088222], [10.841371, 5.409544, 4.604437], [5.465952, 5.614722, 4.092713], [3.2821, -0.012029, 4.628761], [8.599656, 4.945444, 14.725646], [5.138409, 0.35253, 14.751361], [7.377559, -1.498463, 14.675335], [9.701893, -3.110494, 14.692574], [6.172094, 6.741266, 15.05173], [10.631572, 5.267913, 12.631893], [7.170536, 0.610757, 12.726635], [6.585154, 4.748721, 12.711858], [3.064421, 0.000122, 12.736139], [5.345337, -1.697361, 12.72087], [6.881148, 2.674473, 10.657396], [6.322449, 6.741547, 10.643306], [8.633252, 4.99443, 10.634877], [5.136284, 0.334263, 10.639508], [7.459026, -1.398851, 10.655336], [3.116154, 0.026287, 8.639003], [5.475212, -1.711608, 8.549647], [10.733092, 5.346113, 8.632517], [7.192632, 0.632015, 8.570677], [6.633232, 4.71107, 8.543604], [5.137474, 0.423897, 6.631731], [7.504976, -1.269643, 6.409852], [4.049547, 8.518523, 6.588006], [6.38796, 6.661462, 6.493002], [8.750652, 4.935769, 6.573913]]}, "relaxed_by_dft_angstrom": {"symbols": ["Au", "Au", "Au", "Au", "Au", "Au", "Au", "Au", "Au", "Au", "Au", "Au", "Au", "Au", "Au", "Au", "Au", "Au", "Au", "Au", "Au", "Au", "Au", "Au", "Au", "Au", "Au", "Au", "Au", "Au", "Au", "Au", "Au", "Au", "Au", "Au", "Au", "Au", "Au", "Au", "Au", "Au", "Au", "Au", "Au", "Au", "Au", "Au", "Au", "Au", "Au", "Au", "Au", "Au", "Au", "Au", "Au", "Au", "Au", "Au", "Au", "Au", "Au", "Au", "Au", "Au", "Au", "Au", "Au", "Cl", "Au", "Au", "Au", "Au", "Au", "Au", "Au", "Au", "Au", "Au", "Au", "Au", "Au", "Au", "Au", "Au", "Au", "Au", "Au", "Au", "Au", "Au", "Au", "Au", "Au", "Au", "Au", "Au", "Au", "Au"], "cell": [[8.748961, -2.91632, 0.0], [2.91632, 8.748961, 0.0], [1.749792, -0.583264, 21.268301]], "positions": [[10.427789, 2.266149, 17.182583], [4.6518, 2.356417, 16.847976], [4.559443, 5.317377, 17.186591], [7.59351, 2.346091, 17.2075], [10.338089, -0.64069, 17.14315], [11.806831, 3.778543, 19.193111], [6.008069, 3.766708, 19.169185], [8.940071, 0.852266, 19.245352], [3.101432, 0.894896, 19.184123], [3.137365, 3.739706, 19.135372], [-0.14667, -0.069225, 0.003465], [10.316771, -0.634681, 21.201339], [10.376198, 2.316023, 21.22997], [2.8271, 2.917841, -0.085549], [2.7836, 5.852913, 0.050434], [1.363791, 1.502649, 1.848117], [10.021382, 1.408697, 1.993861], [9.964734, 4.263775, 2.120422], [4.203673, 4.300497, 1.974205], [7.206172, 1.432426, 2.038353], [2.813262, 2.745981, 3.991542], [2.666434, 5.501837, 4.082617], [5.660447, 2.751102, 4.136577], [8.755215, -0.251951, 4.06805], [8.575782, 2.909458, 4.294285], [2.782529, 2.044462, 14.718119], [10.985178, 3.288438, 14.743628], [4.46536, 4.347544, 14.682178], [6.773557, 2.71285, 14.682538], [9.094279, 0.905659, 15.043008], [4.797767, 2.355689, 12.627744], [4.277741, 6.452709, 12.736191], [9.494689, -1.070084, 12.715232], [8.900385, 2.913557, 12.747524], [11.184958, 1.224981, 12.718765], [9.813221, -3.157779, 10.658296], [9.205435, 0.929227, 10.64852], [2.776525, 2.088128, 10.635814], [10.987638, 3.249729, 10.646145], [4.55158, 4.431846, 10.656069], [8.94502, 2.948884, 8.633182], [2.531473, 4.14115, 8.579924], [4.861374, 2.440415, 8.617392], [4.330694, 6.428511, 8.582501], [9.477481, -1.075075, 8.582679], [11.047213, 3.32887, 6.64051], [4.490844, 4.33266, 6.367039], [6.939762, 2.668183, 6.567653], [9.325649, 1.040812, 6.423743], [2.753587, 2.069134, 6.617583], [4.56469, -0.644635, 17.201145], [10.477597, 5.272501, 16.84944], [7.446282, -0.495764, 17.168128], [1.727782, -0.61182, 17.222237], [7.435252, 5.222399, 17.159446], [5.977634, 0.901659, 19.138545], [8.881419, -2.098305, 19.134296], [6.014261, 6.678095, 19.287517], [8.966639, 3.837839, 19.169433], [8.962705, 6.66708, 19.170078], [5.718112, 2.887507, -0.035482], [7.414173, 5.224131, 21.287727], [4.550585, -0.624456, 21.221923], [8.621742, 5.803062, 0.00724], [5.701686, -0.038127, -0.023501], [7.085355, 4.313066, 2.059581], [4.173038, -1.496229, 1.976902], [4.283929, 1.309864, 2.053232], [7.211888, -1.627169, 2.083735], [4.227451, 7.947485, 3.047205], [8.203192, 5.957482, 4.104144], [5.995719, -0.071839, 4.074882], [10.830754, 5.420803, 4.606668], [5.488778, 5.575843, 4.10323], [3.261583, 0.013016, 4.636769], [8.605781, 4.953498, 14.723472], [5.142426, 0.357026, 14.751092], [7.381082, -1.494147, 14.678049], [9.705387, -3.102643, 14.688193], [6.17781, 6.739625, 15.046211], [10.640849, 5.272859, 12.627644], [7.179913, 0.613358, 12.732069], [6.58017, 4.754206, 12.714914], [3.068319, -6e-05, 12.733115], [5.350641, -1.69724, 12.722489], [6.887875, 2.676415, 10.662706], [6.310954, 6.743558, 10.641137], [8.622208, 4.999388, 10.64155], [5.136773, 0.327842, 10.640987], [7.454596, -1.398761, 10.65591], [3.115438, 0.023045, 8.632201], [5.472539, -1.717282, 8.542218], [10.718131, 5.345526, 8.62415], [7.185267, 0.629999, 8.579491], [6.614118, 4.719523, 8.547659], [5.13858, 0.438035, 6.62361], [7.507298, -1.262216, 6.419611], [4.051189, 8.504022, 6.584352], [6.384691, 6.677676, 6.485156], [8.719724, 4.929761, 6.561346]]}}], "run_times": ["r²SCAN equation of state in the DFT code (1 atoms): 14 s on 16 vCPUs (Intel Xeon).", "vibrations with the learned potential PET-OMat (108 atoms): 68 s on 16 vCPUs (Intel Xeon).", "search for sites, and vibrations, with the learned potential PET-OMat, 4 runs (96 to 108 atoms): 125 to 561 s each on 16 vCPUs (AMD EPYC).", "r²SCAN relaxation, 8 runs (96 to 108 atoms): 153 to 354 s each on 16 vCPUs (AMD EPYC, Intel Xeon).", "search for the boundary's structure with the learned potential PET-OMat, 3 runs (96 to 100 atoms): 54 to 71 s each on 16 vCPUs (AMD EPYC, Intel Xeon).", "r²SCAN relaxation, 7 runs (96 to 100 atoms): 173 to 371 s each on 60 vCPUs (AMD EPYC)."]}